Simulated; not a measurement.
{"series": "XPS shifts: added H atoms in amorphous In–Ga–Zn oxide (In:Ga:Zn = 5:1:6)", "what_changes": "the site", "about": "These values are gathered from the members' own records, and the series may have further members that aren't given here. A pair of members is compared in the methods that have both. The methods disagree on it if two put it in opposite orders, each by more than any stated margin, and it's otherwise too close to tell if one is within that margin. Signs are counted likewise. A percentage is null where the mean size is within the margin. Agreement between methods doesn't show that they're right.", "quantities": [{"quantity": "the change from the perfect film in the mean initial-state shift of the O within 4 Å of the defect at charge −1, in eV", "methods_and_checks": ["Plane-wave PAW DFT in VASP 6.6.1, with the potentials In_d, Ga_d_GW, Zn, O and H, at 450 eV, in a periodic amorphous cell of about 72 metal atoms, made self-consistent at the one k-point (¼, ¼, ¼). Each run begins with a rough one in PBEsol, which in a charged cell gives a BRMIX warning, as it starts from neutral atoms. Every run is a single point at a structure that r²SCAN relaxed in our DFT code, in a cell that a learned potential had quenched. A defect's structure is a minimum from a search about one site. It needn't be the lowest there, nor its charge the stable one. The cell has one defect for about 100 O, and a uniform background cancels any charge. Its O are matched to the perfect film's by the least movement, which also names any vacant site, and a distance from the defect is from the nearest of that site and its H. r²SCAN and LAK are meta-GGAs, and HSE06 is a screened hybrid. A shift is a core electron's binding energy, as XPS sees it, less its element's mean in the perfect cell. An initial-state shift has no hole, and is that of the depth of r²SCAN's 1s level, for the metals too. A shift with the hole comes from the cost in total energy of taking an electron from one atom's O 1s, In 3d, Ga 2p or Zn 2p shell and out of the cell, while the valence electrons relax, without spin, and the atoms and the other core electrons are held. That cost less the 1s level's depth is set against its mean over eight O, or two atoms of that metal, drawn at random from the perfect cell, and the difference is added to the initial-state shift. A defect's cell is aligned with the perfect one on the levels of the half of the atoms that lie furthest from the defect. The atoms described are any hydroxyl's O, the nearest metal to any H on metal and, where electrons are trapped, the nearby metal or pair of metals whose spheres gain most s electrons in r²SCAN. Beside an H, those must also match the metals that hold the electrons in our DFT code. If that leaves no O or no metal, the most changed one is added, which is that within 4 Å whose 1s level the defect moves most, up or down. An initial-state shift can have the wrong sign beside a defect: in our first 450 or so defects, r²SCAN's hole added 0.4 to 1.0 eV at a hydroxyl, and took 0.3 to 1.0 eV from a metal with trapped electrons, 0.2 ± 0.1 from a hydride's metal and 0.1 ± 0.2 from an O beside a vacancy. Beside a charged defect that was alone, with no free carriers, the shifts would be roughly 0.2 eV higher for each positive charge and lower for each negative one, which can be 100% of them, and that isn't added. The few drawn atoms leave the zero of the shifts with a hole unsure by about 0.04 eV, or 8% of a shift of 0.5 eV. In five defects' cells, a cutoff of 600 eV or four k-points moved r²SCAN's shifts by at most 0.01 eV, or 2% of their mean size. Between gases, such shifts were within about 5% of those of PySCF with all electrons, though each metal had only two or three gases. No larger cell was tried, and no second code has repeated a film. Against hydroxyls' measured O 1s shifts in eight crystalline hydroxides and oxyhydroxides, r²SCAN's were 14% (0.16 eV) off on average, mostly too small, which passes our bar of 25%. LAK's and HSE06's were 12% off. In amorphous InGaZnO₄, ZnGa₂O₄ and ZnAl₂O₄, seven separations of O 1s from a metal's line, less the same in that metal's own oxide, were 92% (0.23 eV) off in r²SCAN, which misses that bar, though the sources themselves scatter by 0.1 to 0.3 eV. The shifts of metal–metal bonds in GaSe and InSe had the right sign and were 33% too small, but are too few for a test. No shift at a vacancy or a hydride was checked."], "members": [{"member": "cell 1, site 103", "note": "Its form is of a sort that usually isn't the lowest at this charge.", "r²SCAN": -0.09}, {"member": "cell 1, site 137", "note": "Its form is of a sort that usually isn't the lowest at this charge.", "r²SCAN": -0.12}, {"member": "cell 1, site 138", "note": "Its form is of a sort that usually isn't the lowest at this charge.", "r²SCAN": -0.1}, {"member": "cell 1, site 149", "note": "Its form is of a sort that usually isn't the lowest at this charge.", "r²SCAN": -0.14}, {"member": "cell 2, site 109", "note": "Its form leaves a lasting rearrangement of the film. Its form is of a sort that usually isn't the lowest at this charge."}, {"member": "cell 2, site 112", "note": "Its form leaves a lasting rearrangement of the film. Its form is of a sort that usually isn't the lowest at this charge.", "r²SCAN": -0.1}, {"member": "cell 2, site 133", "note": "Its form is of a sort that usually isn't the lowest at this charge.", "r²SCAN": -0.07}, {"member": "cell 2, site 145", "note": "Its form leaves a lasting rearrangement of the film. Its form is of a sort that usually isn't the lowest at this charge.", "r²SCAN": -0.06}, {"member": "cell 3, site 131", "note": "Its form is of a sort that usually isn't the lowest at this charge.", "r²SCAN": -0.09}, {"member": "cell 3, site 73", "note": "Its form is of a sort that usually isn't the lowest at this charge.", "r²SCAN": -0.04}, {"member": "cell 3, site 79", "note": "Its form is of a sort that usually isn't the lowest at this charge.", "r²SCAN": 0.15}, {"member": "cell 3, site 97", "note": "Its form is of a sort that usually isn't the lowest at this charge.", "r²SCAN": -0.05}, {"member": "cell 4, site 100", "note": "Its form is of a sort that usually isn't the lowest at this charge.", "r²SCAN": -0.05}, {"member": "cell 4, site 115", "note": "Its form is of a sort that usually isn't the lowest at this charge.", "r²SCAN": -0.21}, {"member": "cell 4, site 151", "note": "Its form is of a sort that usually isn't the lowest at this charge.", "r²SCAN": -0.2}, {"member": "cell 4, site 81", "note": "Its form is of a sort that usually isn't the lowest at this charge.", "r²SCAN": -0.08}, {"member": "cell 5, site 123", "note": "Its form is of a sort that usually isn't the lowest at this charge.", "r²SCAN": 0.06}, {"member": "cell 5, site 148", "note": "Its form is of a sort that usually isn't the lowest at this charge.", "r²SCAN": -0.09}, {"member": "cell 5, site 156", "note": "Its form leaves a lasting rearrangement of the film. Its form is of a sort that usually isn't the lowest at this charge.", "r²SCAN": 0.08}, {"member": "cell 5, site 76", "note": "Its form is of a sort that usually isn't the lowest at this charge."}, {"member": "cell 6, site 120", "note": "Its form leaves a lasting rearrangement of the film. Its form is of a sort that usually isn't the lowest at this charge.", "r²SCAN": 0.09}, {"member": "cell 6, site 130", "note": "Its form is of a sort that usually isn't the lowest at this charge.", "r²SCAN": -0.11}, {"member": "cell 6, site 133", "note": "Its form leaves a lasting rearrangement of the film. Its form is of a sort that usually isn't the lowest at this charge.", "r²SCAN": -0.27}, {"member": "cell 6, site 82", "note": "Its form is of a sort that usually isn't the lowest at this charge.", "r²SCAN": -0.18}, {"member": "cell 7, site 100", "note": "Its form is of a sort that usually isn't the lowest at this charge.", "r²SCAN": -0.03}, {"member": "cell 7, site 101", "note": "Its form leaves a lasting rearrangement of the film. Its form is of a sort that usually isn't the lowest at this charge.", "r²SCAN": -0.07}, {"member": "cell 7, site 121", "note": "Its form leaves a lasting rearrangement of the film. Its form is of a sort that usually isn't the lowest at this charge.", "r²SCAN": -0.02}, {"member": "cell 7, site 139", "note": "Its form is of a sort that usually isn't the lowest at this charge.", "r²SCAN": -0.01}]}, {"quantity": "the change from the perfect film in the number of the cell's O with an initial-state shift of over +0.8 eV at charge −1", "methods_and_checks": ["Plane-wave PAW DFT in VASP 6.6.1, with the potentials In_d, Ga_d_GW, Zn, O and H, at 450 eV, in a periodic amorphous cell of about 72 metal atoms, made self-consistent at the one k-point (¼, ¼, ¼). Each run begins with a rough one in PBEsol, which in a charged cell gives a BRMIX warning, as it starts from neutral atoms. Every run is a single point at a structure that r²SCAN relaxed in our DFT code, in a cell that a learned potential had quenched. A defect's structure is a minimum from a search about one site. It needn't be the lowest there, nor its charge the stable one. The cell has one defect for about 100 O, and a uniform background cancels any charge. Its O are matched to the perfect film's by the least movement, which also names any vacant site, and a distance from the defect is from the nearest of that site and its H. r²SCAN and LAK are meta-GGAs, and HSE06 is a screened hybrid. A shift is a core electron's binding energy, as XPS sees it, less its element's mean in the perfect cell. An initial-state shift has no hole, and is that of the depth of r²SCAN's 1s level, for the metals too. A shift with the hole comes from the cost in total energy of taking an electron from one atom's O 1s, In 3d, Ga 2p or Zn 2p shell and out of the cell, while the valence electrons relax, without spin, and the atoms and the other core electrons are held. That cost less the 1s level's depth is set against its mean over eight O, or two atoms of that metal, drawn at random from the perfect cell, and the difference is added to the initial-state shift. A defect's cell is aligned with the perfect one on the levels of the half of the atoms that lie furthest from the defect. The atoms described are any hydroxyl's O, the nearest metal to any H on metal and, where electrons are trapped, the nearby metal or pair of metals whose spheres gain most s electrons in r²SCAN. Beside an H, those must also match the metals that hold the electrons in our DFT code. If that leaves no O or no metal, the most changed one is added, which is that within 4 Å whose 1s level the defect moves most, up or down. An initial-state shift can have the wrong sign beside a defect: in our first 450 or so defects, r²SCAN's hole added 0.4 to 1.0 eV at a hydroxyl, and took 0.3 to 1.0 eV from a metal with trapped electrons, 0.2 ± 0.1 from a hydride's metal and 0.1 ± 0.2 from an O beside a vacancy. Beside a charged defect that was alone, with no free carriers, the shifts would be roughly 0.2 eV higher for each positive charge and lower for each negative one, which can be 100% of them, and that isn't added. The few drawn atoms leave the zero of the shifts with a hole unsure by about 0.04 eV, or 8% of a shift of 0.5 eV. In five defects' cells, a cutoff of 600 eV or four k-points moved r²SCAN's shifts by at most 0.01 eV, or 2% of their mean size. Between gases, such shifts were within about 5% of those of PySCF with all electrons, though each metal had only two or three gases. No larger cell was tried, and no second code has repeated a film. Against hydroxyls' measured O 1s shifts in eight crystalline hydroxides and oxyhydroxides, r²SCAN's were 14% (0.16 eV) off on average, mostly too small, which passes our bar of 25%. LAK's and HSE06's were 12% off. In amorphous InGaZnO₄, ZnGa₂O₄ and ZnAl₂O₄, seven separations of O 1s from a metal's line, less the same in that metal's own oxide, were 92% (0.23 eV) off in r²SCAN, which misses that bar, though the sources themselves scatter by 0.1 to 0.3 eV. The shifts of metal–metal bonds in GaSe and InSe had the right sign and were 33% too small, but are too few for a test. No shift at a vacancy or a hydride was checked."], "members": [{"member": "cell 1, site 103", "note": "Its form is of a sort that usually isn't the lowest at this charge.", "r²SCAN": 1.0}, {"member": "cell 1, site 137", "note": "Its form is of a sort that usually isn't the lowest at this charge.", "r²SCAN": 0.0}, {"member": "cell 1, site 138", "note": "Its form is of a sort that usually isn't the lowest at this charge.", "r²SCAN": 0.0}, {"member": "cell 1, site 149", "note": "Its form is of a sort that usually isn't the lowest at this charge.", "r²SCAN": 0.0}, {"member": "cell 2, site 109", "note": "Its form leaves a lasting rearrangement of the film. Its form is of a sort that usually isn't the lowest at this charge.", "r²SCAN": 0.0}, {"member": "cell 2, site 112", "note": "Its form leaves a lasting rearrangement of the film. Its form is of a sort that usually isn't the lowest at this charge.", "r²SCAN": 0.0}, {"member": "cell 2, site 133", "note": "Its form is of a sort that usually isn't the lowest at this charge.", "r²SCAN": 0.0}, {"member": "cell 2, site 145", "note": "Its form leaves a lasting rearrangement of the film. Its form is of a sort that usually isn't the lowest at this charge.", "r²SCAN": 0.0}, {"member": "cell 3, site 131", "note": "Its form is of a sort that usually isn't the lowest at this charge.", "r²SCAN": 0.0}, {"member": "cell 3, site 73", "note": "Its form is of a sort that usually isn't the lowest at this charge.", "r²SCAN": 0.0}, {"member": "cell 3, site 79", "note": "Its form is of a sort that usually isn't the lowest at this charge.", "r²SCAN": 0.0}, {"member": "cell 3, site 97", "note": "Its form is of a sort that usually isn't the lowest at this charge.", "r²SCAN": 0.0}, {"member": "cell 4, site 100", "note": "Its form is of a sort that usually isn't the lowest at this charge.", "r²SCAN": -1.0}, {"member": "cell 4, site 115", "note": "Its form is of a sort that usually isn't the lowest at this charge.", "r²SCAN": 0.0}, {"member": "cell 4, site 151", "note": "Its form is of a sort that usually isn't the lowest at this charge.", "r²SCAN": -1.0}, {"member": "cell 4, site 81", "note": "Its form is of a sort that usually isn't the lowest at this charge.", "r²SCAN": 0.0}, {"member": "cell 5, site 123", "note": "Its form is of a sort that usually isn't the lowest at this charge.", "r²SCAN": 0.0}, {"member": "cell 5, site 148", "note": "Its form is of a sort that usually isn't the lowest at this charge.", "r²SCAN": -1.0}, {"member": "cell 5, site 156", "note": "Its form leaves a lasting rearrangement of the film. Its form is of a sort that usually isn't the lowest at this charge.", "r²SCAN": -1.0}, {"member": "cell 5, site 76", "note": "Its form is of a sort that usually isn't the lowest at this charge.", "r²SCAN": -2.0}, {"member": "cell 6, site 120", "note": "Its form leaves a lasting rearrangement of the film. Its form is of a sort that usually isn't the lowest at this charge.", "r²SCAN": 0.0}, {"member": "cell 6, site 130", "note": "Its form is of a sort that usually isn't the lowest at this charge.", "r²SCAN": 0.0}, {"member": "cell 6, site 133", "note": "Its form leaves a lasting rearrangement of the film. Its form is of a sort that usually isn't the lowest at this charge.", "r²SCAN": 1.0}, {"member": "cell 6, site 82", "note": "Its form is of a sort that usually isn't the lowest at this charge.", "r²SCAN": 0.0}, {"member": "cell 7, site 100", "note": "Its form is of a sort that usually isn't the lowest at this charge.", "r²SCAN": 1.0}, {"member": "cell 7, site 101", "note": "Its form leaves a lasting rearrangement of the film. Its form is of a sort that usually isn't the lowest at this charge.", "r²SCAN": 0.0}, {"member": "cell 7, site 121", "note": "Its form leaves a lasting rearrangement of the film. Its form is of a sort that usually isn't the lowest at this charge.", "r²SCAN": 0.0}, {"member": "cell 7, site 139", "note": "Its form is of a sort that usually isn't the lowest at this charge.", "r²SCAN": 0.0}]}, {"quantity": "the change from the perfect film in the mean initial-state shift of the O other than a hydroxyl's within 4 Å of the defect at charge −1 (with two electrons trapped on metals), in eV", "methods_and_checks": ["Plane-wave PAW DFT in VASP 6.6.1, with the potentials In_d, Ga_d_GW, Zn, O and H, at 450 eV, in a periodic amorphous cell of about 72 metal atoms, made self-consistent at the one k-point (¼, ¼, ¼). Each run begins with a rough one in PBEsol, which in a charged cell gives a BRMIX warning, as it starts from neutral atoms. Every run is a single point at a structure that r²SCAN relaxed in our DFT code, in a cell that a learned potential had quenched. A defect's structure is a minimum from a search about one site. It needn't be the lowest there, nor its charge the stable one. The cell has one defect for about 100 O, and a uniform background cancels any charge. Its O are matched to the perfect film's by the least movement, which also names any vacant site, and a distance from the defect is from the nearest of that site and its H. r²SCAN and LAK are meta-GGAs, and HSE06 is a screened hybrid. A shift is a core electron's binding energy, as XPS sees it, less its element's mean in the perfect cell. An initial-state shift has no hole, and is that of the depth of r²SCAN's 1s level, for the metals too. A shift with the hole comes from the cost in total energy of taking an electron from one atom's O 1s, In 3d, Ga 2p or Zn 2p shell and out of the cell, while the valence electrons relax, without spin, and the atoms and the other core electrons are held. That cost less the 1s level's depth is set against its mean over eight O, or two atoms of that metal, drawn at random from the perfect cell, and the difference is added to the initial-state shift. A defect's cell is aligned with the perfect one on the levels of the half of the atoms that lie furthest from the defect. The atoms described are any hydroxyl's O, the nearest metal to any H on metal and, where electrons are trapped, the nearby metal or pair of metals whose spheres gain most s electrons in r²SCAN. Beside an H, those must also match the metals that hold the electrons in our DFT code. If that leaves no O or no metal, the most changed one is added, which is that within 4 Å whose 1s level the defect moves most, up or down. An initial-state shift can have the wrong sign beside a defect: in our first 450 or so defects, r²SCAN's hole added 0.4 to 1.0 eV at a hydroxyl, and took 0.3 to 1.0 eV from a metal with trapped electrons, 0.2 ± 0.1 from a hydride's metal and 0.1 ± 0.2 from an O beside a vacancy. Beside a charged defect that was alone, with no free carriers, the shifts would be roughly 0.2 eV higher for each positive charge and lower for each negative one, which can be 100% of them, and that isn't added. The few drawn atoms leave the zero of the shifts with a hole unsure by about 0.04 eV, or 8% of a shift of 0.5 eV. In five defects' cells, a cutoff of 600 eV or four k-points moved r²SCAN's shifts by at most 0.01 eV, or 2% of their mean size. Between gases, such shifts were within about 5% of those of PySCF with all electrons, though each metal had only two or three gases. No larger cell was tried, and no second code has repeated a film. Against hydroxyls' measured O 1s shifts in eight crystalline hydroxides and oxyhydroxides, r²SCAN's were 14% (0.16 eV) off on average, mostly too small, which passes our bar of 25%. LAK's and HSE06's were 12% off. In amorphous InGaZnO₄, ZnGa₂O₄ and ZnAl₂O₄, seven separations of O 1s from a metal's line, less the same in that metal's own oxide, were 92% (0.23 eV) off in r²SCAN, which misses that bar, though the sources themselves scatter by 0.1 to 0.3 eV. The shifts of metal–metal bonds in GaSe and InSe had the right sign and were 33% too small, but are too few for a test. No shift at a vacancy or a hydride was checked."], "members": [{"member": "cell 1, site 103", "note": "Its form leaves a lasting rearrangement of the film. Its form is of a sort that in HSE06 is almost never as stable as charge +1, except in Ga-rich films with no In.", "r²SCAN": -0.03}, {"member": "cell 1, site 137", "note": "Its form leaves a lasting rearrangement of the film. Its form is of a sort that in HSE06 is almost never as stable as charge +1, except in Ga-rich films with no In.", "r²SCAN": 0.06}, {"member": "cell 1, site 138", "note": "Its form is shallow in r²SCAN, and may ionise in a larger cell. Its form is of a sort that in HSE06 is almost never as stable as charge +1, except in Ga-rich films with no In. Its form relaxes to another structure in HSE06.", "r²SCAN": -0.02}, {"member": "cell 1, site 149", "note": "Its form is shallow in r²SCAN, and may ionise in a larger cell. Its form leaves a lasting rearrangement of the film. Its form is of a sort that in HSE06 is almost never as stable as charge +1, except in Ga-rich films with no In.", "r²SCAN": -0.07}, {"member": "cell 2, site 109", "note": "Its form is shallow in r²SCAN, and may ionise in a larger cell. Its form leaves a lasting rearrangement of the film. Its form lies over another that a wider search found at its site. Its form is of a sort that in HSE06 is almost never as stable as charge +1, except in Ga-rich films with no In.", "r²SCAN": -0.1}, {"note": "Its form is shallow in r²SCAN, and may ionise in a larger cell. Its form leaves a lasting rearrangement of the film. Its form is of a sort that in HSE06 is almost never as stable as charge +1, except in Ga-rich films with no In.", "r²SCAN": -0.15}, {"member": "cell 2, site 112", "note": "Its form is shallow in r²SCAN, and may ionise in a larger cell. Its form leaves a lasting rearrangement of the film. Its form is of a sort that in HSE06 is almost never as stable as charge +1, except in Ga-rich films with no In.", "r²SCAN": -0.18}, {"member": "cell 2, site 133", "note": "Its form is shallow in r²SCAN, and may ionise in a larger cell. Its form lies over another that a wider search found at its site. Its form is of a sort that in HSE06 is almost never as stable as charge +1, except in Ga-rich films with no In.", "r²SCAN": -0.07}, {"member": "cell 2, site 145", "note": "Its form leaves a lasting rearrangement of the film. Its form is of a sort that in HSE06 is almost never as stable as charge +1, except in Ga-rich films with no In.", "r²SCAN": -0.15}, {"member": "cell 3, site 131", "note": "Its form is shallow in r²SCAN, and may ionise in a larger cell. Its form leaves a lasting rearrangement of the film. Its form is of a sort that in HSE06 is almost never as stable as charge +1, except in Ga-rich films with no In.", "r²SCAN": 0.02}, {"member": "cell 3, site 73", "note": "Its form leaves a lasting rearrangement of the film. Its form is of a sort that in HSE06 is almost never as stable as charge +1, except in Ga-rich films with no In.", "r²SCAN": 0.08}, {"member": "cell 3, site 79", "note": "Its form is shallow in r²SCAN, and may ionise in a larger cell. Its form lies over another that a wider search found at its site. Its form is of a sort that in HSE06 is almost never as stable as charge +1, except in Ga-rich films with no In.", "r²SCAN": -0.07}, {"member": "cell 3, site 97", "note": "Its form leaves a lasting rearrangement of the film. Its form is of a sort that in HSE06 is almost never as stable as charge +1, except in Ga-rich films with no In.", "r²SCAN": -0.15}, {"member": "cell 4, site 100", "note": "Its form is shallow in r²SCAN, and may ionise in a larger cell. Its form leaves a lasting rearrangement of the film. Its form lies over another that a wider search found at its site. Its form is of a sort that in HSE06 is almost never as stable as charge +1, except in Ga-rich films with no In.", "r²SCAN": -0.14}, {"member": "cell 4, site 115", "note": "Its form is shallow in r²SCAN, and may ionise in a larger cell. Its form leaves a lasting rearrangement of the film. Its form is of a sort that in HSE06 is almost never as stable as charge +1, except in Ga-rich films with no In. Its form relaxes to another structure in HSE06.", "r²SCAN": 0.1}, {"member": "cell 4, site 151", "note": "Its form is shallow in r²SCAN, and may ionise in a larger cell. Its form lies over another that a wider search found at its site. Its form is of a sort that in HSE06 is almost never as stable as charge +1, except in Ga-rich films with no In.", "r²SCAN": -0.1}, {"member": "cell 4, site 151, from a search of the whole cell", "note": "Its form is shallow in r²SCAN, and may ionise in a larger cell. Its form leaves a lasting rearrangement of the film. Its form is of a sort that in HSE06 is almost never as stable as charge +1, except in Ga-rich films with no In.", "r²SCAN": -0.02}, {"member": "cell 4, site 81", "note": "Its form is shallow in r²SCAN, and may ionise in a larger cell. Its form is of a sort that in HSE06 is almost never as stable as charge +1, except in Ga-rich films with no In.", "r²SCAN": -0.07}, {"member": "cell 5, site 123", "note": "Its form is shallow in r²SCAN, and may ionise in a larger cell. Its form leaves a lasting rearrangement of the film. Its form lies over another that a wider search found at its site. Its form is of a sort that in HSE06 is almost never as stable as charge +1, except in Ga-rich films with no In.", "r²SCAN": -0.05}, {"member": "cell 5, site 148", "note": "Its form is shallow in r²SCAN, and may ionise in a larger cell. Its form leaves a lasting rearrangement of the film. Its form is of a sort that in HSE06 is almost never as stable as charge +1, except in Ga-rich films with no In.", "r²SCAN": -0.02}, {"member": "cell 5, site 156", "note": "Its form is shallow in r²SCAN, and may ionise in a larger cell. Its form lies over another that a wider search found at its site. Its form is of a sort that in HSE06 is almost never as stable as charge +1, except in Ga-rich films with no In.", "r²SCAN": -0.03}, {"member": "cell 5, site 156, from a search of the whole cell", "note": "Its form is shallow in r²SCAN, and may ionise in a larger cell. Its form lies over another that a wider search found at its site. Its form is of a sort that in HSE06 is almost never as stable as charge +1, except in Ga-rich films with no In. Its form relaxes to another structure in HSE06.", "r²SCAN": 0.04}, {"member": "cell 5, site 76", "note": "Its form is shallow in r²SCAN, and may ionise in a larger cell. Its form leaves a lasting rearrangement of the film. Its form is of a sort that in HSE06 is almost never as stable as charge +1, except in Ga-rich films with no In.", "r²SCAN": -0.13}, {"member": "cell 6, site 120", "note": "Its form is shallow in r²SCAN, and may ionise in a larger cell. Its form is of a sort that in HSE06 is almost never as stable as charge +1, except in Ga-rich films with no In.", "r²SCAN": -0.02}, {"member": "cell 6, site 130", "note": "Its form is shallow in r²SCAN, and may ionise in a larger cell. Its form is of a sort that in HSE06 is almost never as stable as charge +1, except in Ga-rich films with no In.", "r²SCAN": -0.14}, {"member": "cell 6, site 133", "note": "Its form is shallow in r²SCAN, and may ionise in a larger cell. Its form leaves a lasting rearrangement of the film. Its form is of a sort that in HSE06 is almost never as stable as charge +1, except in Ga-rich films with no In.", "r²SCAN": 0.03}, {"member": "cell 6, site 82", "note": "Its form is shallow in r²SCAN, and may ionise in a larger cell. Its form is of a sort that in HSE06 is almost never as stable as charge +1, except in Ga-rich films with no In.", "r²SCAN": -0.08}, {"member": "cell 7, site 100", "note": "Its form is shallow in r²SCAN, and may ionise in a larger cell. Its form leaves a lasting rearrangement of the film. Its form is of a sort that in HSE06 is almost never as stable as charge +1, except in Ga-rich films with no In.", "r²SCAN": 0.0}, {"member": "cell 7, site 101", "note": "Its form is shallow in r²SCAN, and may ionise in a larger cell. Its form leaves a lasting rearrangement of the film. Its form is of a sort that in HSE06 is almost never as stable as charge +1, except in Ga-rich films with no In.", "r²SCAN": -0.06}, {"member": "cell 7, site 121", "note": "Its form is shallow in r²SCAN, and may ionise in a larger cell. Its form is of a sort that in HSE06 is almost never as stable as charge +1, except in Ga-rich films with no In.", "r²SCAN": -0.02}, {"member": "cell 7, site 139", "note": "Its form is shallow in r²SCAN, and may ionise in a larger cell. Its form lies over another that a wider search found at its site. Its form is of a sort that in HSE06 is almost never as stable as charge +1, except in Ga-rich films with no In.", "r²SCAN": 0.05}]}, {"quantity": "the change from the perfect film in the number of the cell's O other than a hydroxyl's with an initial-state shift of over +0.8 eV at charge −1 (with two electrons trapped on metals)", "methods_and_checks": ["Plane-wave PAW DFT in VASP 6.6.1, with the potentials In_d, Ga_d_GW, Zn, O and H, at 450 eV, in a periodic amorphous cell of about 72 metal atoms, made self-consistent at the one k-point (¼, ¼, ¼). Each run begins with a rough one in PBEsol, which in a charged cell gives a BRMIX warning, as it starts from neutral atoms. Every run is a single point at a structure that r²SCAN relaxed in our DFT code, in a cell that a learned potential had quenched. A defect's structure is a minimum from a search about one site. It needn't be the lowest there, nor its charge the stable one. The cell has one defect for about 100 O, and a uniform background cancels any charge. Its O are matched to the perfect film's by the least movement, which also names any vacant site, and a distance from the defect is from the nearest of that site and its H. r²SCAN and LAK are meta-GGAs, and HSE06 is a screened hybrid. A shift is a core electron's binding energy, as XPS sees it, less its element's mean in the perfect cell. An initial-state shift has no hole, and is that of the depth of r²SCAN's 1s level, for the metals too. A shift with the hole comes from the cost in total energy of taking an electron from one atom's O 1s, In 3d, Ga 2p or Zn 2p shell and out of the cell, while the valence electrons relax, without spin, and the atoms and the other core electrons are held. That cost less the 1s level's depth is set against its mean over eight O, or two atoms of that metal, drawn at random from the perfect cell, and the difference is added to the initial-state shift. A defect's cell is aligned with the perfect one on the levels of the half of the atoms that lie furthest from the defect. The atoms described are any hydroxyl's O, the nearest metal to any H on metal and, where electrons are trapped, the nearby metal or pair of metals whose spheres gain most s electrons in r²SCAN. Beside an H, those must also match the metals that hold the electrons in our DFT code. If that leaves no O or no metal, the most changed one is added, which is that within 4 Å whose 1s level the defect moves most, up or down. An initial-state shift can have the wrong sign beside a defect: in our first 450 or so defects, r²SCAN's hole added 0.4 to 1.0 eV at a hydroxyl, and took 0.3 to 1.0 eV from a metal with trapped electrons, 0.2 ± 0.1 from a hydride's metal and 0.1 ± 0.2 from an O beside a vacancy. Beside a charged defect that was alone, with no free carriers, the shifts would be roughly 0.2 eV higher for each positive charge and lower for each negative one, which can be 100% of them, and that isn't added. The few drawn atoms leave the zero of the shifts with a hole unsure by about 0.04 eV, or 8% of a shift of 0.5 eV. In five defects' cells, a cutoff of 600 eV or four k-points moved r²SCAN's shifts by at most 0.01 eV, or 2% of their mean size. Between gases, such shifts were within about 5% of those of PySCF with all electrons, though each metal had only two or three gases. No larger cell was tried, and no second code has repeated a film. Against hydroxyls' measured O 1s shifts in eight crystalline hydroxides and oxyhydroxides, r²SCAN's were 14% (0.16 eV) off on average, mostly too small, which passes our bar of 25%. LAK's and HSE06's were 12% off. In amorphous InGaZnO₄, ZnGa₂O₄ and ZnAl₂O₄, seven separations of O 1s from a metal's line, less the same in that metal's own oxide, were 92% (0.23 eV) off in r²SCAN, which misses that bar, though the sources themselves scatter by 0.1 to 0.3 eV. The shifts of metal–metal bonds in GaSe and InSe had the right sign and were 33% too small, but are too few for a test. No shift at a vacancy or a hydride was checked."], "members": [{"member": "cell 1, site 103", "note": "Its form leaves a lasting rearrangement of the film. Its form is of a sort that in HSE06 is almost never as stable as charge +1, except in Ga-rich films with no In.", "r²SCAN": 1.0}, {"member": "cell 1, site 137", "note": "Its form leaves a lasting rearrangement of the film. Its form is of a sort that in HSE06 is almost never as stable as charge +1, except in Ga-rich films with no In.", "r²SCAN": 1.0}, {"member": "cell 1, site 138", "note": "Its form is shallow in r²SCAN, and may ionise in a larger cell. Its form is of a sort that in HSE06 is almost never as stable as charge +1, except in Ga-rich films with no In. Its form relaxes to another structure in HSE06.", "r²SCAN": 0.0}, {"member": "cell 1, site 149", "note": "Its form is shallow in r²SCAN, and may ionise in a larger cell. Its form leaves a lasting rearrangement of the film. Its form is of a sort that in HSE06 is almost never as stable as charge +1, except in Ga-rich films with no In.", "r²SCAN": 0.0}, {"member": "cell 2, site 109", "note": "Its form is shallow in r²SCAN, and may ionise in a larger cell. Its form leaves a lasting rearrangement of the film. Its form lies over another that a wider search found at its site. Its form is of a sort that in HSE06 is almost never as stable as charge +1, except in Ga-rich films with no In.", "r²SCAN": 0.0}, {"note": "Its form is shallow in r²SCAN, and may ionise in a larger cell. Its form leaves a lasting rearrangement of the film. Its form is of a sort that in HSE06 is almost never as stable as charge +1, except in Ga-rich films with no In.", "r²SCAN": 0.0}, {"member": "cell 2, site 112", "note": "Its form is shallow in r²SCAN, and may ionise in a larger cell. Its form leaves a lasting rearrangement of the film. Its form is of a sort that in HSE06 is almost never as stable as charge +1, except in Ga-rich films with no In.", "r²SCAN": 0.0}, {"member": "cell 2, site 133", "note": "Its form is shallow in r²SCAN, and may ionise in a larger cell. Its form lies over another that a wider search found at its site. Its form is of a sort that in HSE06 is almost never as stable as charge +1, except in Ga-rich films with no In.", "r²SCAN": 0.0}, {"member": "cell 2, site 145", "note": "Its form leaves a lasting rearrangement of the film. Its form is of a sort that in HSE06 is almost never as stable as charge +1, except in Ga-rich films with no In.", "r²SCAN": 0.0}, {"member": "cell 3, site 131", "note": "Its form is shallow in r²SCAN, and may ionise in a larger cell. Its form leaves a lasting rearrangement of the film. Its form is of a sort that in HSE06 is almost never as stable as charge +1, except in Ga-rich films with no In.", "r²SCAN": -1.0}, {"member": "cell 3, site 73", "note": "Its form leaves a lasting rearrangement of the film. Its form is of a sort that in HSE06 is almost never as stable as charge +1, except in Ga-rich films with no In.", "r²SCAN": 0.0}, {"member": "cell 3, site 79", "note": "Its form is shallow in r²SCAN, and may ionise in a larger cell. Its form lies over another that a wider search found at its site. Its form is of a sort that in HSE06 is almost never as stable as charge +1, except in Ga-rich films with no In.", "r²SCAN": 0.0}, {"member": "cell 3, site 97", "note": "Its form leaves a lasting rearrangement of the film. Its form is of a sort that in HSE06 is almost never as stable as charge +1, except in Ga-rich films with no In.", "r²SCAN": -1.0}, {"member": "cell 4, site 100", "note": "Its form is shallow in r²SCAN, and may ionise in a larger cell. Its form leaves a lasting rearrangement of the film. Its form lies over another that a wider search found at its site. Its form is of a sort that in HSE06 is almost never as stable as charge +1, except in Ga-rich films with no In.", "r²SCAN": 0.0}, {"member": "cell 4, site 115", "note": "Its form is shallow in r²SCAN, and may ionise in a larger cell. Its form leaves a lasting rearrangement of the film. Its form is of a sort that in HSE06 is almost never as stable as charge +1, except in Ga-rich films with no In. Its form relaxes to another structure in HSE06.", "r²SCAN": 0.0}, {"member": "cell 4, site 151", "note": "Its form is shallow in r²SCAN, and may ionise in a larger cell. Its form lies over another that a wider search found at its site. Its form is of a sort that in HSE06 is almost never as stable as charge +1, except in Ga-rich films with no In.", "r²SCAN": -1.0}, {"member": "cell 4, site 151, from a search of the whole cell", "note": "Its form is shallow in r²SCAN, and may ionise in a larger cell. Its form leaves a lasting rearrangement of the film. Its form is of a sort that in HSE06 is almost never as stable as charge +1, except in Ga-rich films with no In.", "r²SCAN": 0.0}, {"member": "cell 4, site 81", "note": "Its form is shallow in r²SCAN, and may ionise in a larger cell. Its form is of a sort that in HSE06 is almost never as stable as charge +1, except in Ga-rich films with no In.", "r²SCAN": 1.0}, {"member": "cell 5, site 123", "note": "Its form is shallow in r²SCAN, and may ionise in a larger cell. Its form leaves a lasting rearrangement of the film. Its form lies over another that a wider search found at its site. Its form is of a sort that in HSE06 is almost never as stable as charge +1, except in Ga-rich films with no In.", "r²SCAN": -2.0}, {"member": "cell 5, site 148", "note": "Its form is shallow in r²SCAN, and may ionise in a larger cell. Its form leaves a lasting rearrangement of the film. Its form is of a sort that in HSE06 is almost never as stable as charge +1, except in Ga-rich films with no In.", "r²SCAN": -2.0}, {"member": "cell 5, site 156", "note": "Its form is shallow in r²SCAN, and may ionise in a larger cell. Its form lies over another that a wider search found at its site. Its form is of a sort that in HSE06 is almost never as stable as charge +1, except in Ga-rich films with no In.", "r²SCAN": 0.0}, {"member": "cell 5, site 156, from a search of the whole cell", "note": "Its form is shallow in r²SCAN, and may ionise in a larger cell. Its form lies over another that a wider search found at its site. Its form is of a sort that in HSE06 is almost never as stable as charge +1, except in Ga-rich films with no In. Its form relaxes to another structure in HSE06.", "r²SCAN": -1.0}, {"member": "cell 5, site 76", "note": "Its form is shallow in r²SCAN, and may ionise in a larger cell. Its form leaves a lasting rearrangement of the film. Its form is of a sort that in HSE06 is almost never as stable as charge +1, except in Ga-rich films with no In.", "r²SCAN": -2.0}, {"member": "cell 6, site 120", "note": "Its form is shallow in r²SCAN, and may ionise in a larger cell. Its form is of a sort that in HSE06 is almost never as stable as charge +1, except in Ga-rich films with no In.", "r²SCAN": 0.0}, {"member": "cell 6, site 130", "note": "Its form is shallow in r²SCAN, and may ionise in a larger cell. Its form is of a sort that in HSE06 is almost never as stable as charge +1, except in Ga-rich films with no In.", "r²SCAN": 0.0}, {"member": "cell 6, site 133", "note": "Its form is shallow in r²SCAN, and may ionise in a larger cell. Its form leaves a lasting rearrangement of the film. Its form is of a sort that in HSE06 is almost never as stable as charge +1, except in Ga-rich films with no In.", "r²SCAN": 0.0}, {"member": "cell 6, site 82", "note": "Its form is shallow in r²SCAN, and may ionise in a larger cell. Its form is of a sort that in HSE06 is almost never as stable as charge +1, except in Ga-rich films with no In.", "r²SCAN": 0.0}, {"member": "cell 7, site 100", "note": "Its form is shallow in r²SCAN, and may ionise in a larger cell. Its form leaves a lasting rearrangement of the film. Its form is of a sort that in HSE06 is almost never as stable as charge +1, except in Ga-rich films with no In.", "r²SCAN": 0.0}, {"member": "cell 7, site 101", "note": "Its form is shallow in r²SCAN, and may ionise in a larger cell. Its form leaves a lasting rearrangement of the film. Its form is of a sort that in HSE06 is almost never as stable as charge +1, except in Ga-rich films with no In.", "r²SCAN": 0.0}, {"member": "cell 7, site 121", "note": "Its form is shallow in r²SCAN, and may ionise in a larger cell. Its form is of a sort that in HSE06 is almost never as stable as charge +1, except in Ga-rich films with no In.", "r²SCAN": 2.0}, {"member": "cell 7, site 139", "note": "Its form is shallow in r²SCAN, and may ionise in a larger cell. Its form lies over another that a wider search found at its site. Its form is of a sort that in HSE06 is almost never as stable as charge +1, except in Ga-rich films with no In.", "r²SCAN": 0.0}]}, {"quantity": "the change from the perfect film in the mean initial-state shift of the O other than a hydroxyl's within 4 Å of the defect at charge +1, in eV", "methods_and_checks": ["Plane-wave PAW DFT in VASP 6.6.1, with the potentials In_d, Ga_d_GW, Zn, O and H, at 450 eV, in a periodic amorphous cell of about 72 metal atoms, made self-consistent at the one k-point (¼, ¼, ¼). Each run begins with a rough one in PBEsol, which in a charged cell gives a BRMIX warning, as it starts from neutral atoms. Every run is a single point at a structure that r²SCAN relaxed in our DFT code, in a cell that a learned potential had quenched. A defect's structure is a minimum from a search about one site. It needn't be the lowest there, nor its charge the stable one. The cell has one defect for about 100 O, and a uniform background cancels any charge. Its O are matched to the perfect film's by the least movement, which also names any vacant site, and a distance from the defect is from the nearest of that site and its H. r²SCAN and LAK are meta-GGAs, and HSE06 is a screened hybrid. A shift is a core electron's binding energy, as XPS sees it, less its element's mean in the perfect cell. An initial-state shift has no hole, and is that of the depth of r²SCAN's 1s level, for the metals too. A shift with the hole comes from the cost in total energy of taking an electron from one atom's O 1s, In 3d, Ga 2p or Zn 2p shell and out of the cell, while the valence electrons relax, without spin, and the atoms and the other core electrons are held. That cost less the 1s level's depth is set against its mean over eight O, or two atoms of that metal, drawn at random from the perfect cell, and the difference is added to the initial-state shift. A defect's cell is aligned with the perfect one on the levels of the half of the atoms that lie furthest from the defect. The atoms described are any hydroxyl's O, the nearest metal to any H on metal and, where electrons are trapped, the nearby metal or pair of metals whose spheres gain most s electrons in r²SCAN. Beside an H, those must also match the metals that hold the electrons in our DFT code. If that leaves no O or no metal, the most changed one is added, which is that within 4 Å whose 1s level the defect moves most, up or down. An initial-state shift can have the wrong sign beside a defect: in our first 450 or so defects, r²SCAN's hole added 0.4 to 1.0 eV at a hydroxyl, and took 0.3 to 1.0 eV from a metal with trapped electrons, 0.2 ± 0.1 from a hydride's metal and 0.1 ± 0.2 from an O beside a vacancy. Beside a charged defect that was alone, with no free carriers, the shifts would be roughly 0.2 eV higher for each positive charge and lower for each negative one, which can be 100% of them, and that isn't added. The few drawn atoms leave the zero of the shifts with a hole unsure by about 0.04 eV, or 8% of a shift of 0.5 eV. In five defects' cells, a cutoff of 600 eV or four k-points moved r²SCAN's shifts by at most 0.01 eV, or 2% of their mean size. Between gases, such shifts were within about 5% of those of PySCF with all electrons, though each metal had only two or three gases. No larger cell was tried, and no second code has repeated a film. Against hydroxyls' measured O 1s shifts in eight crystalline hydroxides and oxyhydroxides, r²SCAN's were 14% (0.16 eV) off on average, mostly too small, which passes our bar of 25%. LAK's and HSE06's were 12% off. In amorphous InGaZnO₄, ZnGa₂O₄ and ZnAl₂O₄, seven separations of O 1s from a metal's line, less the same in that metal's own oxide, were 92% (0.23 eV) off in r²SCAN, which misses that bar, though the sources themselves scatter by 0.1 to 0.3 eV. The shifts of metal–metal bonds in GaSe and InSe had the right sign and were 33% too small, but are too few for a test. No shift at a vacancy or a hydride was checked."], "members": [{"member": "cell 1, site 103", "note": "Its form leaves a lasting rearrangement of the film.", "r²SCAN": 0.04}, {"member": "cell 1, site 137", "r²SCAN": 0.21}, {"member": "cell 1, site 138", "r²SCAN": 0.03}, {"member": "cell 1, site 149", "r²SCAN": 0.03}, {"member": "cell 2, site 109", "r²SCAN": 0.01}, {"member": "cell 2, site 112", "r²SCAN": 0.1}, {"member": "cell 2, site 133", "r²SCAN": 0.13}, {"member": "cell 2, site 145", "note": "Its form leaves a lasting rearrangement of the film. Its form lies over another that a wider search found at its site.", "r²SCAN": 0.0}, {"member": "cell 3, site 131", "r²SCAN": 0.13}, {"member": "cell 3, site 73", "note": "Its form leaves a lasting rearrangement of the film.", "r²SCAN": 0.06}, {"member": "cell 3, site 79", "r²SCAN": 0.08}, {"member": "cell 3, site 97", "r²SCAN": 0.13}, {"member": "cell 4, site 100", "r²SCAN": 0.14}, {"member": "cell 4, site 115", "r²SCAN": 0.12}, {"member": "cell 4, site 151", "r²SCAN": 0.04}, {"member": "cell 4, site 81", "r²SCAN": 0.05}, {"member": "cell 5, site 123", "r²SCAN": -0.01}, {"member": "cell 5, site 148", "note": "Its form lies over another that a wider search found at its site.", "r²SCAN": 0.09}, {"member": "cell 5, site 148, from a later search", "r²SCAN": 0.14}, {"member": "cell 5, site 156", "note": "Its form leaves a lasting rearrangement of the film.", "r²SCAN": 0.05}, {"member": "cell 5, site 76", "r²SCAN": 0.1}, {"member": "cell 6, site 120", "r²SCAN": 0.11}, {"member": "cell 6, site 130", "r²SCAN": -0.11}, {"member": "cell 6, site 133", "note": "Its form leaves a lasting rearrangement of the film.", "r²SCAN": 0.09}, {"member": "cell 6, site 82", "note": "Its form leaves a lasting rearrangement of the film.", "r²SCAN": 0.03}, {"member": "cell 7, site 100", "r²SCAN": 0.17}, {"member": "cell 7, site 101", "note": "Its form relaxes to another structure in HSE06.", "r²SCAN": 0.16}, {"member": "cell 7, site 121", "r²SCAN": -0.06}, {"member": "cell 7, site 139", "note": "Its form lies over another that a wider search found at its site.", "r²SCAN": 0.15}, {"member": "cell 7, site 139, from a later search", "r²SCAN": 0.05}]}, {"quantity": "the change from the perfect film in the number of the cell's O other than a hydroxyl's with an initial-state shift of over +0.8 eV at charge +1", "methods_and_checks": ["Plane-wave PAW DFT in VASP 6.6.1, with the potentials In_d, Ga_d_GW, Zn, O and H, at 450 eV, in a periodic amorphous cell of about 72 metal atoms, made self-consistent at the one k-point (¼, ¼, ¼). Each run begins with a rough one in PBEsol, which in a charged cell gives a BRMIX warning, as it starts from neutral atoms. Every run is a single point at a structure that r²SCAN relaxed in our DFT code, in a cell that a learned potential had quenched. A defect's structure is a minimum from a search about one site. It needn't be the lowest there, nor its charge the stable one. The cell has one defect for about 100 O, and a uniform background cancels any charge. Its O are matched to the perfect film's by the least movement, which also names any vacant site, and a distance from the defect is from the nearest of that site and its H. r²SCAN and LAK are meta-GGAs, and HSE06 is a screened hybrid. A shift is a core electron's binding energy, as XPS sees it, less its element's mean in the perfect cell. An initial-state shift has no hole, and is that of the depth of r²SCAN's 1s level, for the metals too. A shift with the hole comes from the cost in total energy of taking an electron from one atom's O 1s, In 3d, Ga 2p or Zn 2p shell and out of the cell, while the valence electrons relax, without spin, and the atoms and the other core electrons are held. That cost less the 1s level's depth is set against its mean over eight O, or two atoms of that metal, drawn at random from the perfect cell, and the difference is added to the initial-state shift. A defect's cell is aligned with the perfect one on the levels of the half of the atoms that lie furthest from the defect. The atoms described are any hydroxyl's O, the nearest metal to any H on metal and, where electrons are trapped, the nearby metal or pair of metals whose spheres gain most s electrons in r²SCAN. Beside an H, those must also match the metals that hold the electrons in our DFT code. If that leaves no O or no metal, the most changed one is added, which is that within 4 Å whose 1s level the defect moves most, up or down. An initial-state shift can have the wrong sign beside a defect: in our first 450 or so defects, r²SCAN's hole added 0.4 to 1.0 eV at a hydroxyl, and took 0.3 to 1.0 eV from a metal with trapped electrons, 0.2 ± 0.1 from a hydride's metal and 0.1 ± 0.2 from an O beside a vacancy. Beside a charged defect that was alone, with no free carriers, the shifts would be roughly 0.2 eV higher for each positive charge and lower for each negative one, which can be 100% of them, and that isn't added. The few drawn atoms leave the zero of the shifts with a hole unsure by about 0.04 eV, or 8% of a shift of 0.5 eV. In five defects' cells, a cutoff of 600 eV or four k-points moved r²SCAN's shifts by at most 0.01 eV, or 2% of their mean size. Between gases, such shifts were within about 5% of those of PySCF with all electrons, though each metal had only two or three gases. No larger cell was tried, and no second code has repeated a film. Against hydroxyls' measured O 1s shifts in eight crystalline hydroxides and oxyhydroxides, r²SCAN's were 14% (0.16 eV) off on average, mostly too small, which passes our bar of 25%. LAK's and HSE06's were 12% off. In amorphous InGaZnO₄, ZnGa₂O₄ and ZnAl₂O₄, seven separations of O 1s from a metal's line, less the same in that metal's own oxide, were 92% (0.23 eV) off in r²SCAN, which misses that bar, though the sources themselves scatter by 0.1 to 0.3 eV. The shifts of metal–metal bonds in GaSe and InSe had the right sign and were 33% too small, but are too few for a test. No shift at a vacancy or a hydride was checked."], "members": [{"member": "cell 1, site 103", "note": "Its form leaves a lasting rearrangement of the film.", "r²SCAN": 2.0}, {"member": "cell 1, site 137", "r²SCAN": 2.0}, {"member": "cell 1, site 138", "r²SCAN": 0.0}, {"member": "cell 1, site 149", "r²SCAN": 2.0}, {"member": "cell 2, site 109", "r²SCAN": 1.0}, {"member": "cell 2, site 112", "r²SCAN": 0.0}, {"member": "cell 2, site 133", "r²SCAN": 1.0}, {"member": "cell 2, site 145", "note": "Its form leaves a lasting rearrangement of the film. Its form lies over another that a wider search found at its site.", "r²SCAN": 0.0}, {"member": "cell 3, site 131", "r²SCAN": 0.0}, {"member": "cell 3, site 73", "note": "Its form leaves a lasting rearrangement of the film.", "r²SCAN": 0.0}, {"member": "cell 3, site 79", "r²SCAN": 0.0}, {"member": "cell 3, site 97", "r²SCAN": -1.0}, {"member": "cell 4, site 100", "r²SCAN": 1.0}, {"member": "cell 4, site 115", "r²SCAN": 0.0}, {"member": "cell 4, site 151", "r²SCAN": 0.0}, {"member": "cell 4, site 81", "r²SCAN": 1.0}, {"member": "cell 5, site 123", "r²SCAN": 0.0}, {"member": "cell 5, site 148", "note": "Its form lies over another that a wider search found at its site.", "r²SCAN": 0.0}, {"member": "cell 5, site 148, from a later search", "r²SCAN": -2.0}, {"member": "cell 5, site 156", "note": "Its form leaves a lasting rearrangement of the film.", "r²SCAN": 0.0}, {"member": "cell 5, site 76", "r²SCAN": 0.0}, {"member": "cell 6, site 120", "r²SCAN": 0.0}, {"member": "cell 6, site 130", "r²SCAN": 0.0}, {"member": "cell 6, site 133", "note": "Its form leaves a lasting rearrangement of the film.", "r²SCAN": 0.0}, {"member": "cell 6, site 82", "note": "Its form leaves a lasting rearrangement of the film.", "r²SCAN": 0.0}, {"member": "cell 7, site 100", "r²SCAN": 0.0}, {"member": "cell 7, site 101", "note": "Its form relaxes to another structure in HSE06.", "r²SCAN": 0.0}, {"member": "cell 7, site 121", "r²SCAN": 0.0}, {"member": "cell 7, site 139", "note": "Its form lies over another that a wider search found at its site.", "r²SCAN": 0.0}, {"member": "cell 7, site 139, from a later search", "r²SCAN": 0.0}]}, {"quantity": "the In 3d shift of a metal with a share of the trapped electrons at charge −1 (with two electrons trapped on metals), with the hole, in eV", "methods_and_checks": ["Plane-wave PAW DFT in VASP 6.6.1, with the potentials In_d, Ga_d_GW, Zn, O and H, at 450 eV, in a periodic amorphous cell of about 72 metal atoms, made self-consistent at the one k-point (¼, ¼, ¼). Each run begins with a rough one in PBEsol, which in a charged cell gives a BRMIX warning, as it starts from neutral atoms. Every run is a single point at a structure that r²SCAN relaxed in our DFT code, in a cell that a learned potential had quenched. A defect's structure is a minimum from a search about one site. It needn't be the lowest there, nor its charge the stable one. The cell has one defect for about 100 O, and a uniform background cancels any charge. Its O are matched to the perfect film's by the least movement, which also names any vacant site, and a distance from the defect is from the nearest of that site and its H. r²SCAN and LAK are meta-GGAs, and HSE06 is a screened hybrid. A shift is a core electron's binding energy, as XPS sees it, less its element's mean in the perfect cell. An initial-state shift has no hole, and is that of the depth of r²SCAN's 1s level, for the metals too. A shift with the hole comes from the cost in total energy of taking an electron from one atom's O 1s, In 3d, Ga 2p or Zn 2p shell and out of the cell, while the valence electrons relax, without spin, and the atoms and the other core electrons are held. That cost less the 1s level's depth is set against its mean over eight O, or two atoms of that metal, drawn at random from the perfect cell, and the difference is added to the initial-state shift. A defect's cell is aligned with the perfect one on the levels of the half of the atoms that lie furthest from the defect. The atoms described are any hydroxyl's O, the nearest metal to any H on metal and, where electrons are trapped, the nearby metal or pair of metals whose spheres gain most s electrons in r²SCAN. Beside an H, those must also match the metals that hold the electrons in our DFT code. If that leaves no O or no metal, the most changed one is added, which is that within 4 Å whose 1s level the defect moves most, up or down. An initial-state shift can have the wrong sign beside a defect: in our first 450 or so defects, r²SCAN's hole added 0.4 to 1.0 eV at a hydroxyl, and took 0.3 to 1.0 eV from a metal with trapped electrons, 0.2 ± 0.1 from a hydride's metal and 0.1 ± 0.2 from an O beside a vacancy. Beside a charged defect that was alone, with no free carriers, the shifts would be roughly 0.2 eV higher for each positive charge and lower for each negative one, which can be 100% of them, and that isn't added. The few drawn atoms leave the zero of the shifts with a hole unsure by about 0.04 eV, or 8% of a shift of 0.5 eV. In five defects' cells, a cutoff of 600 eV or four k-points moved r²SCAN's shifts by at most 0.01 eV, or 2% of their mean size. Between gases, such shifts were within about 5% of those of PySCF with all electrons, though each metal had only two or three gases. No larger cell was tried, and no second code has repeated a film. Against hydroxyls' measured O 1s shifts in eight crystalline hydroxides and oxyhydroxides, r²SCAN's were 14% (0.16 eV) off on average, mostly too small, which passes our bar of 25%. LAK's and HSE06's were 12% off. In amorphous InGaZnO₄, ZnGa₂O₄ and ZnAl₂O₄, seven separations of O 1s from a metal's line, less the same in that metal's own oxide, were 92% (0.23 eV) off in r²SCAN, which misses that bar, though the sources themselves scatter by 0.1 to 0.3 eV. The shifts of metal–metal bonds in GaSe and InSe had the right sign and were 33% too small, but are too few for a test. No shift at a vacancy or a hydride was checked."], "members": [{"member": "cell 1, site 103, In 10 (4 O)", "note": "Its form leaves a lasting rearrangement of the film. Its form is of a sort that in HSE06 is almost never as stable as charge +1, except in Ga-rich films with no In.", "r²SCAN": -0.14, "LAK": -0.13, "HSE06": -0.2}, {"member": "cell 1, site 137, In 3 (3 O)", "note": "Its form leaves a lasting rearrangement of the film. Its form is of a sort that in HSE06 is almost never as stable as charge +1, except in Ga-rich films with no In.", "r²SCAN": -0.42, "LAK": -0.42, "HSE06": -0.51}, {"member": "cell 1, site 138, In 2 (3 O)", "note": "Its form is shallow in r²SCAN, and may ionise in a larger cell. Its form is of a sort that in HSE06 is almost never as stable as charge +1, except in Ga-rich films with no In. Its form relaxes to another structure in HSE06.", "r²SCAN": -0.35, "HSE06": -0.42}, {"member": "cell 1, site 149, In 2 (3 O)", "note": "Its form is shallow in r²SCAN, and may ionise in a larger cell. Its form leaves a lasting rearrangement of the film. Its form is of a sort that in HSE06 is almost never as stable as charge +1, except in Ga-rich films with no In.", "r²SCAN": -0.33, "LAK": -0.35}, {"member": "cell 1, site 149, In 26 (4 O)", "note": "Its form is shallow in r²SCAN, and may ionise in a larger cell. Its form leaves a lasting rearrangement of the film. Its form is of a sort that in HSE06 is almost never as stable as charge +1, except in Ga-rich films with no In.", "r²SCAN": -0.19}, {"note": "Its form is shallow in r²SCAN, and may ionise in a larger cell. Its form leaves a lasting rearrangement of the film. Its form lies over another that a wider search found at its site. Its form is of a sort that in HSE06 is almost never as stable as charge +1, except in Ga-rich films with no In.", "r²SCAN": -0.45, "LAK": -0.47, "HSE06": -0.5}, {"member": "cell 2, site 112, In 24 (3 O)", "note": "Its form is shallow in r²SCAN, and may ionise in a larger cell. Its form leaves a lasting rearrangement of the film. Its form is of a sort that in HSE06 is almost never as stable as charge +1, except in Ga-rich films with no In.", "r²SCAN": -0.56, "LAK": -0.59, "HSE06": -0.67}, {"note": "Its form is shallow in r²SCAN, and may ionise in a larger cell. Its form lies over another that a wider search found at its site. Its form is of a sort that in HSE06 is almost never as stable as charge +1, except in Ga-rich films with no In."}, {"member": "cell 2, site 145, In 17 (4 O)", "note": "Its form leaves a lasting rearrangement of the film. Its form is of a sort that in HSE06 is almost never as stable as charge +1, except in Ga-rich films with no In.", "r²SCAN": -0.11, "LAK": -0.14, "HSE06": -0.14}, {"member": "cell 2, site 145, In 22 (4 O)", "note": "Its form leaves a lasting rearrangement of the film. Its form is of a sort that in HSE06 is almost never as stable as charge +1, except in Ga-rich films with no In.", "r²SCAN": -0.2, "LAK": -0.25}, {"member": "cell 3, site 73, In 1 (3 O)", "note": "Its form leaves a lasting rearrangement of the film. Its form is of a sort that in HSE06 is almost never as stable as charge +1, except in Ga-rich films with no In.", "r²SCAN": -0.11, "LAK": -0.1, "HSE06": -0.12}, {"member": "cell 3, site 79, In 8 (4 O)", "note": "Its form is shallow in r²SCAN, and may ionise in a larger cell. Its form lies over another that a wider search found at its site. Its form is of a sort that in HSE06 is almost never as stable as charge +1, except in Ga-rich films with no In.", "r²SCAN": -0.59, "LAK": -0.59, "HSE06": -0.69}, {"member": "cell 3, site 97, In 15 (3 O)", "note": "Its form leaves a lasting rearrangement of the film. Its form is of a sort that in HSE06 is almost never as stable as charge +1, except in Ga-rich films with no In.", "r²SCAN": -0.43, "LAK": -0.41, "HSE06": -0.47}, {"member": "cell 4, site 100, In 9 (4 O)", "note": "Its form is shallow in r²SCAN, and may ionise in a larger cell. Its form leaves a lasting rearrangement of the film. Its form lies over another that a wider search found at its site. Its form is of a sort that in HSE06 is almost never as stable as charge +1, except in Ga-rich films with no In.", "r²SCAN": -0.19, "LAK": -0.19, "HSE06": -0.21}, {"member": "cell 4, site 115, In 8 (4 O)", "note": "Its form is shallow in r²SCAN, and may ionise in a larger cell. Its form leaves a lasting rearrangement of the film. Its form is of a sort that in HSE06 is almost never as stable as charge +1, except in Ga-rich films with no In. Its form relaxes to another structure in HSE06.", "r²SCAN": -0.62, "LAK": -0.64, "HSE06": -0.69}, {"member": "cell 4, site 151, In 18 (3 O)", "note": "Its form is shallow in r²SCAN, and may ionise in a larger cell. Its form lies over another that a wider search found at its site. Its form is of a sort that in HSE06 is almost never as stable as charge +1, except in Ga-rich films with no In.", "r²SCAN": -0.43, "LAK": -0.43, "HSE06": -0.48}, {"member": "cell 4, site 151, from a search of the whole cell, In 18 (3 O)", "note": "Its form is shallow in r²SCAN, and may ionise in a larger cell. Its form leaves a lasting rearrangement of the film. Its form is of a sort that in HSE06 is almost never as stable as charge +1, except in Ga-rich films with no In.", "r²SCAN": -0.24, "LAK": -0.23, "HSE06": -0.27}, {"member": "cell 4, site 81, In 26 (4 O)", "note": "Its form is shallow in r²SCAN, and may ionise in a larger cell. Its form is of a sort that in HSE06 is almost never as stable as charge +1, except in Ga-rich films with no In.", "r²SCAN": -0.64, "LAK": -0.64, "HSE06": -0.72}, {"member": "cell 5, site 123, In 3 (4 O)", "note": "Its form is shallow in r²SCAN, and may ionise in a larger cell. Its form leaves a lasting rearrangement of the film. Its form lies over another that a wider search found at its site. Its form is of a sort that in HSE06 is almost never as stable as charge +1, except in Ga-rich films with no In.", "LAK": -0.24, "HSE06": -0.24}, {"member": "cell 5, site 148, In 16 (4 O)", "note": "Its form is shallow in r²SCAN, and may ionise in a larger cell. Its form leaves a lasting rearrangement of the film. Its form is of a sort that in HSE06 is almost never as stable as charge +1, except in Ga-rich films with no In.", "r²SCAN": -0.52, "LAK": -0.57, "HSE06": -0.63}, {"member": "cell 5, site 156, In 20 (3 O)", "note": "Its form is shallow in r²SCAN, and may ionise in a larger cell. Its form lies over another that a wider search found at its site. Its form is of a sort that in HSE06 is almost never as stable as charge +1, except in Ga-rich films with no In.", "r²SCAN": -0.62, "LAK": -0.66, "HSE06": -0.66}, {"member": "cell 5, site 156, from a search of the whole cell, In 3 (5 O)", "note": "Its form is shallow in r²SCAN, and may ionise in a larger cell. Its form lies over another that a wider search found at its site. Its form is of a sort that in HSE06 is almost never as stable as charge +1, except in Ga-rich films with no In. Its form relaxes to another structure in HSE06.", "r²SCAN": -0.73, "LAK": -0.73, "HSE06": -0.94}, {"member": "cell 5, site 76, In 20 (4 O)", "note": "Its form is shallow in r²SCAN, and may ionise in a larger cell. Its form leaves a lasting rearrangement of the film. Its form is of a sort that in HSE06 is almost never as stable as charge +1, except in Ga-rich films with no In.", "r²SCAN": -0.74, "LAK": -0.79, "HSE06": -0.8}, {"member": "cell 5, site 76, In 9 (5 O)", "note": "Its form is shallow in r²SCAN, and may ionise in a larger cell. Its form leaves a lasting rearrangement of the film. Its form is of a sort that in HSE06 is almost never as stable as charge +1, except in Ga-rich films with no In.", "r²SCAN": -0.42, "HSE06": -0.47}, {"member": "cell 6, site 120, In 12 (4 O)", "note": "Its form is shallow in r²SCAN, and may ionise in a larger cell. Its form is of a sort that in HSE06 is almost never as stable as charge +1, except in Ga-rich films with no In.", "r²SCAN": -0.48, "LAK": -0.47, "HSE06": -0.54}, {"member": "cell 6, site 130, In 15 (4 O)", "note": "Its form is shallow in r²SCAN, and may ionise in a larger cell. Its form is of a sort that in HSE06 is almost never as stable as charge +1, except in Ga-rich films with no In.", "r²SCAN": -0.4, "LAK": -0.42}, {"note": "Its form is shallow in r²SCAN, and may ionise in a larger cell. Its form leaves a lasting rearrangement of the film. Its form is of a sort that in HSE06 is almost never as stable as charge +1, except in Ga-rich films with no In.", "r²SCAN": -0.49, "LAK": -0.55, "HSE06": -0.55}, {"note": "Its form is shallow in r²SCAN, and may ionise in a larger cell. Its form leaves a lasting rearrangement of the film. Its form is of a sort that in HSE06 is almost never as stable as charge +1, except in Ga-rich films with no In.", "r²SCAN": -0.65, "LAK": -0.68, "HSE06": -0.7}, {"member": "cell 6, site 82, In 26 (4 O)", "note": "Its form is shallow in r²SCAN, and may ionise in a larger cell. Its form is of a sort that in HSE06 is almost never as stable as charge +1, except in Ga-rich films with no In.", "r²SCAN": -0.55, "LAK": -0.58, "HSE06": -0.62}, {"member": "cell 7, site 100, In 7 (5 O)", "note": "Its form is shallow in r²SCAN, and may ionise in a larger cell. Its form leaves a lasting rearrangement of the film. Its form is of a sort that in HSE06 is almost never as stable as charge +1, except in Ga-rich films with no In.", "r²SCAN": -0.18, "LAK": -0.17, "HSE06": -0.26}, {"member": "cell 7, site 101, In 19 (5 O)", "note": "Its form is shallow in r²SCAN, and may ionise in a larger cell. Its form leaves a lasting rearrangement of the film. Its form is of a sort that in HSE06 is almost never as stable as charge +1, except in Ga-rich films with no In.", "r²SCAN": -0.6, "LAK": -0.67, "HSE06": -0.8}, {"member": "cell 7, site 121, In 17 (3 O)", "note": "Its form is shallow in r²SCAN, and may ionise in a larger cell. Its form is of a sort that in HSE06 is almost never as stable as charge +1, except in Ga-rich films with no In.", "LAK": -0.51, "HSE06": -0.51}, {"member": "cell 7, site 121, In 7 (4 O)", "note": "Its form is shallow in r²SCAN, and may ionise in a larger cell. Its form is of a sort that in HSE06 is almost never as stable as charge +1, except in Ga-rich films with no In.", "r²SCAN": -0.51, "LAK": -0.55, "HSE06": -0.56}, {"member": "cell 7, site 139, In 24 (5 O)", "note": "Its form is shallow in r²SCAN, and may ionise in a larger cell. Its form lies over another that a wider search found at its site. Its form is of a sort that in HSE06 is almost never as stable as charge +1, except in Ga-rich films with no In.", "r²SCAN": -0.55, "LAK": -0.57, "HSE06": -0.67}]}, {"quantity": "the O 1s shift of a hydroxyl's O at charge +1, with the hole, in eV", "methods_and_checks": ["Plane-wave PAW DFT in VASP 6.6.1, with the potentials In_d, Ga_d_GW, Zn, O and H, at 450 eV, in a periodic amorphous cell of about 72 metal atoms, made self-consistent at the one k-point (¼, ¼, ¼). Each run begins with a rough one in PBEsol, which in a charged cell gives a BRMIX warning, as it starts from neutral atoms. Every run is a single point at a structure that r²SCAN relaxed in our DFT code, in a cell that a learned potential had quenched. A defect's structure is a minimum from a search about one site. It needn't be the lowest there, nor its charge the stable one. The cell has one defect for about 100 O, and a uniform background cancels any charge. Its O are matched to the perfect film's by the least movement, which also names any vacant site, and a distance from the defect is from the nearest of that site and its H. r²SCAN and LAK are meta-GGAs, and HSE06 is a screened hybrid. A shift is a core electron's binding energy, as XPS sees it, less its element's mean in the perfect cell. An initial-state shift has no hole, and is that of the depth of r²SCAN's 1s level, for the metals too. A shift with the hole comes from the cost in total energy of taking an electron from one atom's O 1s, In 3d, Ga 2p or Zn 2p shell and out of the cell, while the valence electrons relax, without spin, and the atoms and the other core electrons are held. That cost less the 1s level's depth is set against its mean over eight O, or two atoms of that metal, drawn at random from the perfect cell, and the difference is added to the initial-state shift. A defect's cell is aligned with the perfect one on the levels of the half of the atoms that lie furthest from the defect. The atoms described are any hydroxyl's O, the nearest metal to any H on metal and, where electrons are trapped, the nearby metal or pair of metals whose spheres gain most s electrons in r²SCAN. Beside an H, those must also match the metals that hold the electrons in our DFT code. If that leaves no O or no metal, the most changed one is added, which is that within 4 Å whose 1s level the defect moves most, up or down. An initial-state shift can have the wrong sign beside a defect: in our first 450 or so defects, r²SCAN's hole added 0.4 to 1.0 eV at a hydroxyl, and took 0.3 to 1.0 eV from a metal with trapped electrons, 0.2 ± 0.1 from a hydride's metal and 0.1 ± 0.2 from an O beside a vacancy. Beside a charged defect that was alone, with no free carriers, the shifts would be roughly 0.2 eV higher for each positive charge and lower for each negative one, which can be 100% of them, and that isn't added. The few drawn atoms leave the zero of the shifts with a hole unsure by about 0.04 eV, or 8% of a shift of 0.5 eV. In five defects' cells, a cutoff of 600 eV or four k-points moved r²SCAN's shifts by at most 0.01 eV, or 2% of their mean size. Between gases, such shifts were within about 5% of those of PySCF with all electrons, though each metal had only two or three gases. No larger cell was tried, and no second code has repeated a film. Against hydroxyls' measured O 1s shifts in eight crystalline hydroxides and oxyhydroxides, r²SCAN's were 14% (0.16 eV) off on average, mostly too small, which passes our bar of 25%. LAK's and HSE06's were 12% off. In amorphous InGaZnO₄, ZnGa₂O₄ and ZnAl₂O₄, seven separations of O 1s from a metal's line, less the same in that metal's own oxide, were 92% (0.23 eV) off in r²SCAN, which misses that bar, though the sources themselves scatter by 0.1 to 0.3 eV. The shifts of metal–metal bonds in GaSe and InSe had the right sign and were 33% too small, but are too few for a test. No shift at a vacancy or a hydride was checked."], "members": [{"member": "cell 1, site 103, O 110 (InZn2)", "note": "Its form leaves a lasting rearrangement of the film.", "r²SCAN": 1.22, "LAK": 1.37, "HSE06": 1.23}, {"member": "cell 1, site 137, O 97 (InZn2)", "r²SCAN": 1.33, "LAK": 1.48, "HSE06": 1.34}, {"member": "cell 1, site 138, O 142 (In2Zn)", "r²SCAN": 1.94, "LAK": 2.13, "HSE06": 2.0}, {"member": "cell 1, site 149, O 148 (In2Zn)", "r²SCAN": 1.17, "HSE06": 1.2}, {"r²SCAN": 2.0, "LAK": 2.14, "HSE06": 2.05}, {"member": "cell 2, site 112, O 76 (In2Zn)", "r²SCAN": 2.0, "LAK": 2.16, "HSE06": 2.05}, {"r²SCAN": 2.09, "LAK": 2.22, "HSE06": 2.14}, {"member": "cell 2, site 145, O 145 (In3)", "note": "Its form leaves a lasting rearrangement of the film. Its form lies over another that a wider search found at its site.", "r²SCAN": 1.81, "LAK": 1.97, "HSE06": 1.86}, {"member": "cell 3, site 131, O 87 (In2Zn)", "r²SCAN": 1.59, "LAK": 1.75, "HSE06": 1.62}, {"member": "cell 3, site 73, O 155 (In2Zn)", "note": "Its form leaves a lasting rearrangement of the film.", "r²SCAN": 1.16, "LAK": 1.29, "HSE06": 1.19}, {"member": "cell 3, site 79, O 146 (In2Zn)", "r²SCAN": 1.15, "LAK": 1.29, "HSE06": 1.2}, {"member": "cell 3, site 97, O 80 (InZn2)", "r²SCAN": 1.33, "LAK": 1.47, "HSE06": 1.37}, {"member": "cell 4, site 100, O 86 (In2Zn)", "r²SCAN": 1.83, "LAK": 2.01, "HSE06": 1.86}, {"member": "cell 4, site 115, O 152 (In2Zn)", "r²SCAN": 1.71, "LAK": 1.87, "HSE06": 1.73}, {"member": "cell 4, site 151, O 102 (In2)", "r²SCAN": 1.82, "LAK": 2.01, "HSE06": 1.88}, {"member": "cell 4, site 81, O 81 (InZn2)", "r²SCAN": 1.19, "LAK": 1.32, "HSE06": 1.21}, {"member": "cell 5, site 123, O 139 (In3)", "r²SCAN": 2.09, "LAK": 2.26, "HSE06": 2.12}, {"member": "cell 5, site 148, O 111 (InZn2)", "note": "Its form lies over another that a wider search found at its site.", "r²SCAN": 1.95, "LAK": 2.07, "HSE06": 1.98}, {"member": "cell 5, site 148, from a later search, O 111 (InZn2)", "r²SCAN": 2.03, "LAK": 2.16, "HSE06": 2.06}, {"member": "cell 5, site 156, O 156 (Zn3)", "note": "Its form leaves a lasting rearrangement of the film.", "r²SCAN": 1.89, "LAK": 2.03, "HSE06": 1.89}, {"member": "cell 5, site 76, O 138 (InZn2)", "r²SCAN": 1.53, "LAK": 1.71, "HSE06": 1.53}, {"member": "cell 6, site 120, O 148 (In3)", "r²SCAN": 1.8, "LAK": 1.97, "HSE06": 1.85}, {"member": "cell 6, site 130, O 118 (In2Zn)", "r²SCAN": 1.3, "LAK": 1.48, "HSE06": 1.32}, {"note": "Its form leaves a lasting rearrangement of the film.", "r²SCAN": 1.78, "LAK": 1.99, "HSE06": 1.81}, {"member": "cell 6, site 82, O 80 (In2Zn)", "note": "Its form leaves a lasting rearrangement of the film.", "r²SCAN": 1.84, "LAK": 1.99, "HSE06": 1.86}, {"member": "cell 7, site 100, O 112 (In2Zn)", "r²SCAN": 0.87, "LAK": 0.99, "HSE06": 0.87}, {"member": "cell 7, site 101, O 142 (In3)", "note": "Its form relaxes to another structure in HSE06.", "r²SCAN": 1.22, "LAK": 1.38, "HSE06": 1.24}, {"member": "cell 7, site 121, O 119 (In2)", "r²SCAN": 0.91, "LAK": 1.07, "HSE06": 0.92}, {"member": "cell 7, site 139, O 155 (In3)", "note": "Its form lies over another that a wider search found at its site.", "r²SCAN": 0.79, "LAK": 0.91, "HSE06": 0.83}, {"member": "cell 7, site 139, from a later search, O 90 (In3)", "r²SCAN": 1.47, "LAK": 1.65, "HSE06": 1.49}]}, {"quantity": "the O 1s shift of the most changed O within 4 Å at charge −1, with the hole, in eV", "methods_and_checks": ["Plane-wave PAW DFT in VASP 6.6.1, with the potentials In_d, Ga_d_GW, Zn, O and H, at 450 eV, in a periodic amorphous cell of about 72 metal atoms, made self-consistent at the one k-point (¼, ¼, ¼). Each run begins with a rough one in PBEsol, which in a charged cell gives a BRMIX warning, as it starts from neutral atoms. Every run is a single point at a structure that r²SCAN relaxed in our DFT code, in a cell that a learned potential had quenched. A defect's structure is a minimum from a search about one site. It needn't be the lowest there, nor its charge the stable one. The cell has one defect for about 100 O, and a uniform background cancels any charge. Its O are matched to the perfect film's by the least movement, which also names any vacant site, and a distance from the defect is from the nearest of that site and its H. r²SCAN and LAK are meta-GGAs, and HSE06 is a screened hybrid. A shift is a core electron's binding energy, as XPS sees it, less its element's mean in the perfect cell. An initial-state shift has no hole, and is that of the depth of r²SCAN's 1s level, for the metals too. A shift with the hole comes from the cost in total energy of taking an electron from one atom's O 1s, In 3d, Ga 2p or Zn 2p shell and out of the cell, while the valence electrons relax, without spin, and the atoms and the other core electrons are held. That cost less the 1s level's depth is set against its mean over eight O, or two atoms of that metal, drawn at random from the perfect cell, and the difference is added to the initial-state shift. A defect's cell is aligned with the perfect one on the levels of the half of the atoms that lie furthest from the defect. The atoms described are any hydroxyl's O, the nearest metal to any H on metal and, where electrons are trapped, the nearby metal or pair of metals whose spheres gain most s electrons in r²SCAN. Beside an H, those must also match the metals that hold the electrons in our DFT code. If that leaves no O or no metal, the most changed one is added, which is that within 4 Å whose 1s level the defect moves most, up or down. An initial-state shift can have the wrong sign beside a defect: in our first 450 or so defects, r²SCAN's hole added 0.4 to 1.0 eV at a hydroxyl, and took 0.3 to 1.0 eV from a metal with trapped electrons, 0.2 ± 0.1 from a hydride's metal and 0.1 ± 0.2 from an O beside a vacancy. Beside a charged defect that was alone, with no free carriers, the shifts would be roughly 0.2 eV higher for each positive charge and lower for each negative one, which can be 100% of them, and that isn't added. The few drawn atoms leave the zero of the shifts with a hole unsure by about 0.04 eV, or 8% of a shift of 0.5 eV. In five defects' cells, a cutoff of 600 eV or four k-points moved r²SCAN's shifts by at most 0.01 eV, or 2% of their mean size. Between gases, such shifts were within about 5% of those of PySCF with all electrons, though each metal had only two or three gases. No larger cell was tried, and no second code has repeated a film. Against hydroxyls' measured O 1s shifts in eight crystalline hydroxides and oxyhydroxides, r²SCAN's were 14% (0.16 eV) off on average, mostly too small, which passes our bar of 25%. LAK's and HSE06's were 12% off. In amorphous InGaZnO₄, ZnGa₂O₄ and ZnAl₂O₄, seven separations of O 1s from a metal's line, less the same in that metal's own oxide, were 92% (0.23 eV) off in r²SCAN, which misses that bar, though the sources themselves scatter by 0.1 to 0.3 eV. The shifts of metal–metal bonds in GaSe and InSe had the right sign and were 33% too small, but are too few for a test. No shift at a vacancy or a hydride was checked."], "members": [{"member": "cell 1, site 103, O 145 (In2Zn)", "note": "Its form is of a sort that usually isn't the lowest at this charge.", "r²SCAN": -0.31, "LAK": -0.29, "HSE06": -0.3}, {"member": "cell 1, site 137, O 81 (In3Ga)", "note": "Its form is of a sort that usually isn't the lowest at this charge.", "r²SCAN": 0.17, "LAK": 0.2, "HSE06": 0.19}, {"member": "cell 1, site 138, O 157 (GaZn3)", "note": "Its form is of a sort that usually isn't the lowest at this charge.", "r²SCAN": 0.1, "LAK": 0.07, "HSE06": 0.07}, {"member": "cell 1, site 149, O 149 (In2Zn2)", "note": "Its form is of a sort that usually isn't the lowest at this charge.", "r²SCAN": -0.74, "LAK": -0.77, "HSE06": -0.77}, {"note": "Its form leaves a lasting rearrangement of the film. Its form is of a sort that usually isn't the lowest at this charge.", "r²SCAN": -0.51, "LAK": -0.52, "HSE06": -0.56}, {"member": "cell 2, site 112, O 112 (InZn3)", "note": "Its form leaves a lasting rearrangement of the film. Its form is of a sort that usually isn't the lowest at this charge.", "LAK": 0.19, "HSE06": 0.23}, {"note": "Its form is of a sort that usually isn't the lowest at this charge.", "r²SCAN": -0.78, "LAK": -0.79, "HSE06": -0.78}, {"member": "cell 2, site 145, O 119 (In4)", "note": "Its form leaves a lasting rearrangement of the film. Its form is of a sort that usually isn't the lowest at this charge.", "r²SCAN": 0.12, "LAK": 0.14, "HSE06": 0.14}, {"member": "cell 3, site 131, O 134 (InZn3)", "note": "Its form is of a sort that usually isn't the lowest at this charge.", "r²SCAN": -0.31, "LAK": -0.33, "HSE06": -0.34}, {"member": "cell 3, site 73, O 73 (InGaZn)", "note": "Its form is of a sort that usually isn't the lowest at this charge.", "r²SCAN": -0.25, "LAK": -0.25, "HSE06": -0.25}, {"member": "cell 3, site 79, O 123 (In2Zn2)", "note": "Its form is of a sort that usually isn't the lowest at this charge.", "r²SCAN": 0.26, "LAK": 0.25, "HSE06": 0.3}, {"member": "cell 3, site 97, O 93 (InGaZn2)", "note": "Its form is of a sort that usually isn't the lowest at this charge.", "r²SCAN": 0.16, "LAK": 0.15, "HSE06": 0.17}, {"member": "cell 4, site 100, O 150 (In2Zn2)", "note": "Its form is of a sort that usually isn't the lowest at this charge.", "r²SCAN": -0.36, "HSE06": -0.38}, {"member": "cell 4, site 115, O 138 (InZn2)", "note": "Its form is of a sort that usually isn't the lowest at this charge.", "r²SCAN": -0.23, "LAK": -0.19}, {"member": "cell 4, site 151, O 92 (In2GaZn)", "note": "Its form is of a sort that usually isn't the lowest at this charge.", "r²SCAN": 0.65, "LAK": 0.67, "HSE06": 0.68}, {"member": "cell 4, site 81, O 101 (In4Ga)", "note": "Its form is of a sort that usually isn't the lowest at this charge.", "r²SCAN": -0.25, "LAK": -0.23, "HSE06": -0.24}, {"member": "cell 5, site 123, O 123 (In3Ga)", "note": "Its form is of a sort that usually isn't the lowest at this charge.", "r²SCAN": 0.19, "LAK": 0.2, "HSE06": 0.19}, {"member": "cell 5, site 148, O 152 (In2Ga2)", "note": "Its form is of a sort that usually isn't the lowest at this charge.", "r²SCAN": 0.66, "LAK": 0.71, "HSE06": 0.68}, {"member": "cell 5, site 156, O 85 (In3)", "note": "Its form leaves a lasting rearrangement of the film. Its form is of a sort that usually isn't the lowest at this charge.", "r²SCAN": -0.1, "LAK": -0.08, "HSE06": -0.09}, {"member": "cell 5, site 76, O 141 (InZn3)", "note": "Its form is of a sort that usually isn't the lowest at this charge.", "r²SCAN": -0.2, "LAK": -0.23, "HSE06": -0.25}, {"member": "cell 6, site 120, O 106 (GaZn3)", "note": "Its form leaves a lasting rearrangement of the film. Its form is of a sort that usually isn't the lowest at this charge.", "r²SCAN": 0.65, "LAK": 0.65, "HSE06": 0.65}, {"note": "Its form is of a sort that usually isn't the lowest at this charge.", "r²SCAN": 0.02, "LAK": 0.0, "HSE06": -0.03}, {"note": "Its form leaves a lasting rearrangement of the film. Its form is of a sort that usually isn't the lowest at this charge.", "r²SCAN": -0.77, "LAK": -0.78, "HSE06": -0.8}, {"member": "cell 6, site 82, O 82 (InZn2)", "note": "Its form is of a sort that usually isn't the lowest at this charge.", "r²SCAN": -0.36, "LAK": -0.35, "HSE06": -0.4}, {"member": "cell 7, site 100, O 117 (InZn3)", "note": "Its form is of a sort that usually isn't the lowest at this charge.", "r²SCAN": 0.83, "LAK": 0.82, "HSE06": 0.84}, {"member": "cell 7, site 101, O 153 (InGaZn)", "note": "Its form leaves a lasting rearrangement of the film. Its form is of a sort that usually isn't the lowest at this charge.", "r²SCAN": -0.65, "LAK": -0.68, "HSE06": -0.68}, {"member": "cell 7, site 121, O 159 (InGaZn2)", "note": "Its form leaves a lasting rearrangement of the film. Its form is of a sort that usually isn't the lowest at this charge.", "r²SCAN": 0.57, "LAK": 0.58, "HSE06": 0.58}, {"member": "cell 7, site 139, O 90 (In2Zn)", "note": "Its form is of a sort that usually isn't the lowest at this charge.", "r²SCAN": -0.91, "LAK": -0.92, "HSE06": -0.95}]}, {"quantity": "the O 1s shift of a hydroxyl's O at charge −1 (with two electrons trapped on metals), with the hole, in eV", "methods_and_checks": ["Plane-wave PAW DFT in VASP 6.6.1, with the potentials In_d, Ga_d_GW, Zn, O and H, at 450 eV, in a periodic amorphous cell of about 72 metal atoms, made self-consistent at the one k-point (¼, ¼, ¼). Each run begins with a rough one in PBEsol, which in a charged cell gives a BRMIX warning, as it starts from neutral atoms. Every run is a single point at a structure that r²SCAN relaxed in our DFT code, in a cell that a learned potential had quenched. A defect's structure is a minimum from a search about one site. It needn't be the lowest there, nor its charge the stable one. The cell has one defect for about 100 O, and a uniform background cancels any charge. Its O are matched to the perfect film's by the least movement, which also names any vacant site, and a distance from the defect is from the nearest of that site and its H. r²SCAN and LAK are meta-GGAs, and HSE06 is a screened hybrid. A shift is a core electron's binding energy, as XPS sees it, less its element's mean in the perfect cell. An initial-state shift has no hole, and is that of the depth of r²SCAN's 1s level, for the metals too. A shift with the hole comes from the cost in total energy of taking an electron from one atom's O 1s, In 3d, Ga 2p or Zn 2p shell and out of the cell, while the valence electrons relax, without spin, and the atoms and the other core electrons are held. That cost less the 1s level's depth is set against its mean over eight O, or two atoms of that metal, drawn at random from the perfect cell, and the difference is added to the initial-state shift. A defect's cell is aligned with the perfect one on the levels of the half of the atoms that lie furthest from the defect. The atoms described are any hydroxyl's O, the nearest metal to any H on metal and, where electrons are trapped, the nearby metal or pair of metals whose spheres gain most s electrons in r²SCAN. Beside an H, those must also match the metals that hold the electrons in our DFT code. If that leaves no O or no metal, the most changed one is added, which is that within 4 Å whose 1s level the defect moves most, up or down. An initial-state shift can have the wrong sign beside a defect: in our first 450 or so defects, r²SCAN's hole added 0.4 to 1.0 eV at a hydroxyl, and took 0.3 to 1.0 eV from a metal with trapped electrons, 0.2 ± 0.1 from a hydride's metal and 0.1 ± 0.2 from an O beside a vacancy. Beside a charged defect that was alone, with no free carriers, the shifts would be roughly 0.2 eV higher for each positive charge and lower for each negative one, which can be 100% of them, and that isn't added. The few drawn atoms leave the zero of the shifts with a hole unsure by about 0.04 eV, or 8% of a shift of 0.5 eV. In five defects' cells, a cutoff of 600 eV or four k-points moved r²SCAN's shifts by at most 0.01 eV, or 2% of their mean size. Between gases, such shifts were within about 5% of those of PySCF with all electrons, though each metal had only two or three gases. No larger cell was tried, and no second code has repeated a film. Against hydroxyls' measured O 1s shifts in eight crystalline hydroxides and oxyhydroxides, r²SCAN's were 14% (0.16 eV) off on average, mostly too small, which passes our bar of 25%. LAK's and HSE06's were 12% off. In amorphous InGaZnO₄, ZnGa₂O₄ and ZnAl₂O₄, seven separations of O 1s from a metal's line, less the same in that metal's own oxide, were 92% (0.23 eV) off in r²SCAN, which misses that bar, though the sources themselves scatter by 0.1 to 0.3 eV. The shifts of metal–metal bonds in GaSe and InSe had the right sign and were 33% too small, but are too few for a test. No shift at a vacancy or a hydride was checked."], "members": [{"member": "cell 1, site 103, O 83 (InZn)", "note": "Its form leaves a lasting rearrangement of the film. Its form is of a sort that in HSE06 is almost never as stable as charge +1, except in Ga-rich films with no In.", "r²SCAN": 0.62, "LAK": 0.76, "HSE06": 0.59}, {"member": "cell 1, site 137, O 96 (In2Zn)", "note": "Its form leaves a lasting rearrangement of the film. Its form is of a sort that in HSE06 is almost never as stable as charge +1, except in Ga-rich films with no In.", "r²SCAN": 1.22, "LAK": 1.37, "HSE06": 1.21}, {"member": "cell 1, site 138, O 93 (InZn)", "note": "Its form is shallow in r²SCAN, and may ionise in a larger cell. Its form is of a sort that in HSE06 is almost never as stable as charge +1, except in Ga-rich films with no In. Its form relaxes to another structure in HSE06.", "r²SCAN": 0.5, "LAK": 0.62, "HSE06": 0.49}, {"member": "cell 1, site 149, O 90 (InZn)", "note": "Its form is shallow in r²SCAN, and may ionise in a larger cell. Its form leaves a lasting rearrangement of the film. Its form is of a sort that in HSE06 is almost never as stable as charge +1, except in Ga-rich films with no In.", "r²SCAN": 0.31, "LAK": 0.43, "HSE06": 0.28}, {"note": "Its form is shallow in r²SCAN, and may ionise in a larger cell. Its form leaves a lasting rearrangement of the film. Its form lies over another that a wider search found at its site. Its form is of a sort that in HSE06 is almost never as stable as charge +1, except in Ga-rich films with no In.", "r²SCAN": 0.62, "LAK": 0.67, "HSE06": 0.58}, {"note": "Its form is shallow in r²SCAN, and may ionise in a larger cell. Its form leaves a lasting rearrangement of the film. Its form is of a sort that in HSE06 is almost never as stable as charge +1, except in Ga-rich films with no In.", "LAK": 1.46}, {"member": "cell 2, site 112, O 72 (In2Zn2)", "note": "Its form is shallow in r²SCAN, and may ionise in a larger cell. Its form leaves a lasting rearrangement of the film. Its form is of a sort that in HSE06 is almost never as stable as charge +1, except in Ga-rich films with no In.", "r²SCAN": 0.97, "LAK": 1.08, "HSE06": 0.98}, {"note": "Its form is shallow in r²SCAN, and may ionise in a larger cell. Its form lies over another that a wider search found at its site. Its form is of a sort that in HSE06 is almost never as stable as charge +1, except in Ga-rich films with no In."}, {"member": "cell 2, site 145, O 72 (In2Zn)", "note": "Its form leaves a lasting rearrangement of the film. Its form is of a sort that in HSE06 is almost never as stable as charge +1, except in Ga-rich films with no In.", "r²SCAN": 1.51, "LAK": 1.65, "HSE06": 1.51}, {"member": "cell 3, site 131, O 90 (Zn3)", "note": "Its form is shallow in r²SCAN, and may ionise in a larger cell. Its form leaves a lasting rearrangement of the film. Its form is of a sort that in HSE06 is almost never as stable as charge +1, except in Ga-rich films with no In.", "r²SCAN": 0.79, "LAK": 0.92, "HSE06": 0.78}, {"member": "cell 3, site 73, O 127 (In2Zn)", "note": "Its form leaves a lasting rearrangement of the film. Its form is of a sort that in HSE06 is almost never as stable as charge +1, except in Ga-rich films with no In.", "r²SCAN": 1.23, "LAK": 1.38, "HSE06": 1.25}, {"member": "cell 3, site 79, O 146 (InZn)", "note": "Its form is shallow in r²SCAN, and may ionise in a larger cell. Its form lies over another that a wider search found at its site. Its form is of a sort that in HSE06 is almost never as stable as charge +1, except in Ga-rich films with no In.", "r²SCAN": 0.51, "LAK": 0.63, "HSE06": 0.47}, {"member": "cell 3, site 97, O 80 (InZn2)", "note": "Its form leaves a lasting rearrangement of the film. Its form is of a sort that in HSE06 is almost never as stable as charge +1, except in Ga-rich films with no In.", "r²SCAN": 1.99, "LAK": 2.12, "HSE06": 2.04}, {"member": "cell 4, site 100, O 150 (In2Zn)", "note": "Its form is shallow in r²SCAN, and may ionise in a larger cell. Its form leaves a lasting rearrangement of the film. Its form lies over another that a wider search found at its site. Its form is of a sort that in HSE06 is almost never as stable as charge +1, except in Ga-rich films with no In.", "r²SCAN": 1.15, "LAK": 1.29, "HSE06": 1.13}, {"member": "cell 4, site 115, O 111 (InZn2)", "note": "Its form is shallow in r²SCAN, and may ionise in a larger cell. Its form leaves a lasting rearrangement of the film. Its form is of a sort that in HSE06 is almost never as stable as charge +1, except in Ga-rich films with no In. Its form relaxes to another structure in HSE06.", "r²SCAN": 1.82, "LAK": 1.95, "HSE06": 1.85}, {"member": "cell 4, site 151, O 131 (InGaZn)", "note": "Its form is shallow in r²SCAN, and may ionise in a larger cell. Its form lies over another that a wider search found at its site. Its form is of a sort that in HSE06 is almost never as stable as charge +1, except in Ga-rich films with no In.", "r²SCAN": 1.23, "LAK": 1.36, "HSE06": 1.22}, {"member": "cell 4, site 151, from a search of the whole cell, O 131 (InGaZn)", "note": "Its form is shallow in r²SCAN, and may ionise in a larger cell. Its form leaves a lasting rearrangement of the film. Its form is of a sort that in HSE06 is almost never as stable as charge +1, except in Ga-rich films with no In.", "r²SCAN": 1.55, "LAK": 1.66, "HSE06": 1.56}, {"member": "cell 4, site 81, O 81 (InZn)", "note": "Its form is shallow in r²SCAN, and may ionise in a larger cell. Its form is of a sort that in HSE06 is almost never as stable as charge +1, except in Ga-rich films with no In.", "r²SCAN": 0.82, "LAK": 0.92, "HSE06": 0.82}, {"member": "cell 5, site 123, O 100 (Zn2)", "note": "Its form is shallow in r²SCAN, and may ionise in a larger cell. Its form leaves a lasting rearrangement of the film. Its form lies over another that a wider search found at its site. Its form is of a sort that in HSE06 is almost never as stable as charge +1, except in Ga-rich films with no In.", "r²SCAN": 0.51, "LAK": 0.61, "HSE06": 0.45}, {"member": "cell 5, site 148, O 153 (InGaZn)", "note": "Its form is shallow in r²SCAN, and may ionise in a larger cell. Its form leaves a lasting rearrangement of the film. Its form is of a sort that in HSE06 is almost never as stable as charge +1, except in Ga-rich films with no In.", "r²SCAN": 1.77, "LAK": 1.93, "HSE06": 1.78}, {"member": "cell 5, site 156, O 99 (In2Zn)", "note": "Its form is shallow in r²SCAN, and may ionise in a larger cell. Its form lies over another that a wider search found at its site. Its form is of a sort that in HSE06 is almost never as stable as charge +1, except in Ga-rich films with no In.", "r²SCAN": 1.11, "LAK": 1.22, "HSE06": 1.11}, {"member": "cell 5, site 156, from a search of the whole cell, O 118 (In2Zn)", "note": "Its form is shallow in r²SCAN, and may ionise in a larger cell. Its form lies over another that a wider search found at its site. Its form is of a sort that in HSE06 is almost never as stable as charge +1, except in Ga-rich films with no In. Its form relaxes to another structure in HSE06.", "r²SCAN": 1.37, "LAK": 1.5, "HSE06": 1.28}, {"member": "cell 5, site 76, O 96 (InZn2)", "note": "Its form is shallow in r²SCAN, and may ionise in a larger cell. Its form leaves a lasting rearrangement of the film. Its form is of a sort that in HSE06 is almost never as stable as charge +1, except in Ga-rich films with no In.", "r²SCAN": 1.2, "LAK": 1.32, "HSE06": 1.19}, {"member": "cell 6, site 120, O 148 (InZn)", "note": "Its form is shallow in r²SCAN, and may ionise in a larger cell. Its form is of a sort that in HSE06 is almost never as stable as charge +1, except in Ga-rich films with no In.", "r²SCAN": 0.04, "LAK": 0.15, "HSE06": -0.04}, {"member": "cell 6, site 130, O 160 (Zn2)", "note": "Its form is shallow in r²SCAN, and may ionise in a larger cell. Its form is of a sort that in HSE06 is almost never as stable as charge +1, except in Ga-rich films with no In.", "r²SCAN": 0.47, "LAK": 0.57, "HSE06": 0.42}, {"note": "Its form is shallow in r²SCAN, and may ionise in a larger cell. Its form leaves a lasting rearrangement of the film. Its form is of a sort that in HSE06 is almost never as stable as charge +1, except in Ga-rich films with no In.", "r²SCAN": 1.18, "LAK": 1.34, "HSE06": 1.18}, {"member": "cell 6, site 82, O 82 (InZn2)", "note": "Its form is shallow in r²SCAN, and may ionise in a larger cell. Its form is of a sort that in HSE06 is almost never as stable as charge +1, except in Ga-rich films with no In.", "r²SCAN": 1.54, "LAK": 1.67, "HSE06": 1.52}, {"note": "Its form is shallow in r²SCAN, and may ionise in a larger cell. Its form leaves a lasting rearrangement of the film. Its form is of a sort that in HSE06 is almost never as stable as charge +1, except in Ga-rich films with no In.", "r²SCAN": 1.04, "LAK": 1.16, "HSE06": 1.01}, {"member": "cell 7, site 101, O 153 (InGaZn)", "note": "Its form is shallow in r²SCAN, and may ionise in a larger cell. Its form leaves a lasting rearrangement of the film. Its form is of a sort that in HSE06 is almost never as stable as charge +1, except in Ga-rich films with no In.", "r²SCAN": 1.28, "LAK": 1.36, "HSE06": 1.19}, {"member": "cell 7, site 121, O 137 (InZn)", "note": "Its form is shallow in r²SCAN, and may ionise in a larger cell. Its form is of a sort that in HSE06 is almost never as stable as charge +1, except in Ga-rich films with no In.", "r²SCAN": 0.75, "LAK": 0.88, "HSE06": 0.73}, {"member": "cell 7, site 139, O 90 (In3)", "note": "Its form is shallow in r²SCAN, and may ionise in a larger cell. Its form lies over another that a wider search found at its site. Its form is of a sort that in HSE06 is almost never as stable as charge +1, except in Ga-rich films with no In.", "r²SCAN": 0.84, "LAK": 0.98, "HSE06": 0.8}]}, {"quantity": "the Zn 2p shift of the most changed metal within 4 Å at charge +1, with the hole, in eV", "methods_and_checks": ["Plane-wave PAW DFT in VASP 6.6.1, with the potentials In_d, Ga_d_GW, Zn, O and H, at 450 eV, in a periodic amorphous cell of about 72 metal atoms, made self-consistent at the one k-point (¼, ¼, ¼). Each run begins with a rough one in PBEsol, which in a charged cell gives a BRMIX warning, as it starts from neutral atoms. Every run is a single point at a structure that r²SCAN relaxed in our DFT code, in a cell that a learned potential had quenched. A defect's structure is a minimum from a search about one site. It needn't be the lowest there, nor its charge the stable one. The cell has one defect for about 100 O, and a uniform background cancels any charge. Its O are matched to the perfect film's by the least movement, which also names any vacant site, and a distance from the defect is from the nearest of that site and its H. r²SCAN and LAK are meta-GGAs, and HSE06 is a screened hybrid. A shift is a core electron's binding energy, as XPS sees it, less its element's mean in the perfect cell. An initial-state shift has no hole, and is that of the depth of r²SCAN's 1s level, for the metals too. A shift with the hole comes from the cost in total energy of taking an electron from one atom's O 1s, In 3d, Ga 2p or Zn 2p shell and out of the cell, while the valence electrons relax, without spin, and the atoms and the other core electrons are held. That cost less the 1s level's depth is set against its mean over eight O, or two atoms of that metal, drawn at random from the perfect cell, and the difference is added to the initial-state shift. A defect's cell is aligned with the perfect one on the levels of the half of the atoms that lie furthest from the defect. The atoms described are any hydroxyl's O, the nearest metal to any H on metal and, where electrons are trapped, the nearby metal or pair of metals whose spheres gain most s electrons in r²SCAN. Beside an H, those must also match the metals that hold the electrons in our DFT code. If that leaves no O or no metal, the most changed one is added, which is that within 4 Å whose 1s level the defect moves most, up or down. An initial-state shift can have the wrong sign beside a defect: in our first 450 or so defects, r²SCAN's hole added 0.4 to 1.0 eV at a hydroxyl, and took 0.3 to 1.0 eV from a metal with trapped electrons, 0.2 ± 0.1 from a hydride's metal and 0.1 ± 0.2 from an O beside a vacancy. Beside a charged defect that was alone, with no free carriers, the shifts would be roughly 0.2 eV higher for each positive charge and lower for each negative one, which can be 100% of them, and that isn't added. The few drawn atoms leave the zero of the shifts with a hole unsure by about 0.04 eV, or 8% of a shift of 0.5 eV. In five defects' cells, a cutoff of 600 eV or four k-points moved r²SCAN's shifts by at most 0.01 eV, or 2% of their mean size. Between gases, such shifts were within about 5% of those of PySCF with all electrons, though each metal had only two or three gases. No larger cell was tried, and no second code has repeated a film. Against hydroxyls' measured O 1s shifts in eight crystalline hydroxides and oxyhydroxides, r²SCAN's were 14% (0.16 eV) off on average, mostly too small, which passes our bar of 25%. LAK's and HSE06's were 12% off. In amorphous InGaZnO₄, ZnGa₂O₄ and ZnAl₂O₄, seven separations of O 1s from a metal's line, less the same in that metal's own oxide, were 92% (0.23 eV) off in r²SCAN, which misses that bar, though the sources themselves scatter by 0.1 to 0.3 eV. The shifts of metal–metal bonds in GaSe and InSe had the right sign and were 33% too small, but are too few for a test. No shift at a vacancy or a hydride was checked."], "members": [{"member": "cell 1, site 103, Zn 46 (4 O)", "note": "Its form leaves a lasting rearrangement of the film.", "r²SCAN": 0.12, "LAK": 0.15, "HSE06": 0.13}, {"member": "cell 1, site 137, Zn 70 (4 O)", "r²SCAN": 0.15, "LAK": 0.15, "HSE06": 0.14}, {"member": "cell 1, site 138, Zn 38 (4 O)", "r²SCAN": 0.15, "LAK": 0.15, "HSE06": 0.16}, {"r²SCAN": -0.54, "LAK": -0.58, "HSE06": -0.58}, {"member": "cell 2, site 112, Zn 63 (4 O)", "r²SCAN": 0.1, "LAK": 0.09, "HSE06": 0.09}, {"member": "cell 3, site 131, Zn 44 (4 O)", "r²SCAN": 0.6, "LAK": 0.61, "HSE06": 0.66}, {"member": "cell 3, site 97, Zn 55 (4 O)", "r²SCAN": 0.4, "LAK": 0.4, "HSE06": 0.43}, {"member": "cell 4, site 100, Zn 58 (4 O)", "r²SCAN": 0.36, "LAK": 0.4}, {"member": "cell 5, site 148, from a later search, Zn 70 (4 O)", "r²SCAN": 0.29, "LAK": 0.29, "HSE06": 0.34}, {"member": "cell 5, site 156, Zn 43 (4 O)", "note": "Its form leaves a lasting rearrangement of the film.", "r²SCAN": -0.01, "LAK": 0.0, "HSE06": 0.0}, {"member": "cell 5, site 76, Zn 38 (4 O)", "r²SCAN": 0.43, "LAK": 0.47}, {"member": "cell 6, site 130, Zn 39 (5 O)", "LAK": -0.48, "HSE06": -0.49}, {"member": "cell 6, site 82, Zn 55 (4 O)", "note": "Its form leaves a lasting rearrangement of the film.", "r²SCAN": -0.27, "LAK": -0.33, "HSE06": -0.28}, {"member": "cell 7, site 100, Zn 59 (4 O)", "r²SCAN": 0.41, "LAK": 0.45, "HSE06": 0.42}, {"member": "cell 7, site 101, Zn 71 (4 O)", "note": "Its form relaxes to another structure in HSE06.", "r²SCAN": 0.25, "LAK": 0.27, "HSE06": 0.24}, {"member": "cell 7, site 121, Zn 56 (4 O)", "r²SCAN": 0.07, "LAK": 0.06, "HSE06": 0.07}, {"member": "cell 7, site 139, from a later search, Zn 41 (5 O)", "r²SCAN": 0.19, "LAK": 0.23, "HSE06": 0.16}]}, {"quantity": "the Zn 2p shift of the nearest metal to an H on metal at charge −1, with the hole, in eV", "methods_and_checks": ["Plane-wave PAW DFT in VASP 6.6.1, with the potentials In_d, Ga_d_GW, Zn, O and H, at 450 eV, in a periodic amorphous cell of about 72 metal atoms, made self-consistent at the one k-point (¼, ¼, ¼). Each run begins with a rough one in PBEsol, which in a charged cell gives a BRMIX warning, as it starts from neutral atoms. Every run is a single point at a structure that r²SCAN relaxed in our DFT code, in a cell that a learned potential had quenched. A defect's structure is a minimum from a search about one site. It needn't be the lowest there, nor its charge the stable one. The cell has one defect for about 100 O, and a uniform background cancels any charge. Its O are matched to the perfect film's by the least movement, which also names any vacant site, and a distance from the defect is from the nearest of that site and its H. r²SCAN and LAK are meta-GGAs, and HSE06 is a screened hybrid. A shift is a core electron's binding energy, as XPS sees it, less its element's mean in the perfect cell. An initial-state shift has no hole, and is that of the depth of r²SCAN's 1s level, for the metals too. A shift with the hole comes from the cost in total energy of taking an electron from one atom's O 1s, In 3d, Ga 2p or Zn 2p shell and out of the cell, while the valence electrons relax, without spin, and the atoms and the other core electrons are held. That cost less the 1s level's depth is set against its mean over eight O, or two atoms of that metal, drawn at random from the perfect cell, and the difference is added to the initial-state shift. A defect's cell is aligned with the perfect one on the levels of the half of the atoms that lie furthest from the defect. The atoms described are any hydroxyl's O, the nearest metal to any H on metal and, where electrons are trapped, the nearby metal or pair of metals whose spheres gain most s electrons in r²SCAN. Beside an H, those must also match the metals that hold the electrons in our DFT code. If that leaves no O or no metal, the most changed one is added, which is that within 4 Å whose 1s level the defect moves most, up or down. An initial-state shift can have the wrong sign beside a defect: in our first 450 or so defects, r²SCAN's hole added 0.4 to 1.0 eV at a hydroxyl, and took 0.3 to 1.0 eV from a metal with trapped electrons, 0.2 ± 0.1 from a hydride's metal and 0.1 ± 0.2 from an O beside a vacancy. Beside a charged defect that was alone, with no free carriers, the shifts would be roughly 0.2 eV higher for each positive charge and lower for each negative one, which can be 100% of them, and that isn't added. The few drawn atoms leave the zero of the shifts with a hole unsure by about 0.04 eV, or 8% of a shift of 0.5 eV. In five defects' cells, a cutoff of 600 eV or four k-points moved r²SCAN's shifts by at most 0.01 eV, or 2% of their mean size. Between gases, such shifts were within about 5% of those of PySCF with all electrons, though each metal had only two or three gases. No larger cell was tried, and no second code has repeated a film. Against hydroxyls' measured O 1s shifts in eight crystalline hydroxides and oxyhydroxides, r²SCAN's were 14% (0.16 eV) off on average, mostly too small, which passes our bar of 25%. LAK's and HSE06's were 12% off. In amorphous InGaZnO₄, ZnGa₂O₄ and ZnAl₂O₄, seven separations of O 1s from a metal's line, less the same in that metal's own oxide, were 92% (0.23 eV) off in r²SCAN, which misses that bar, though the sources themselves scatter by 0.1 to 0.3 eV. The shifts of metal–metal bonds in GaSe and InSe had the right sign and were 33% too small, but are too few for a test. No shift at a vacancy or a hydride was checked."], "members": [{"member": "cell 1, site 103, Zn 49 (3 O and 1 H)", "note": "Its form is of a sort that usually isn't the lowest at this charge.", "r²SCAN": 0.09, "LAK": 0.04, "HSE06": 0.09}, {"note": "Its form leaves a lasting rearrangement of the film. Its form is of a sort that usually isn't the lowest at this charge.", "r²SCAN": 0.19, "LAK": 0.16, "HSE06": 0.15}, {"member": "cell 2, site 112, Zn 69 (4 O and 1 H)", "note": "Its form leaves a lasting rearrangement of the film. Its form is of a sort that usually isn't the lowest at this charge.", "r²SCAN": 0.21, "LAK": 0.21, "HSE06": 0.17}, {"note": "Its form is of a sort that usually isn't the lowest at this charge.", "r²SCAN": -0.05, "LAK": -0.1, "HSE06": -0.11}, {"member": "cell 3, site 131, Zn 69 (3 O and 1 H)", "note": "Its form is of a sort that usually isn't the lowest at this charge.", "r²SCAN": 0.05, "LAK": 0.03, "HSE06": 0.03}, {"member": "cell 3, site 73, Zn 67 (3 O and 1 H)", "note": "Its form is of a sort that usually isn't the lowest at this charge.", "r²SCAN": 0.11, "LAK": 0.06, "HSE06": 0.13}, {"member": "cell 3, site 79, Zn 62 (3 O and 1 H)", "note": "Its form is of a sort that usually isn't the lowest at this charge.", "r²SCAN": 0.18, "LAK": 0.14, "HSE06": 0.21}, {"member": "cell 4, site 115, Zn 67 (3 O and 1 H)", "note": "Its form is of a sort that usually isn't the lowest at this charge.", "r²SCAN": 0.08, "LAK": 0.03, "HSE06": 0.06}, {"member": "cell 4, site 151, Zn 50 (4 O and 1 H)", "note": "Its form is of a sort that usually isn't the lowest at this charge.", "r²SCAN": -0.16, "LAK": -0.21, "HSE06": -0.18}, {"member": "cell 5, site 123, Zn 69 (3 O and 1 H)", "note": "Its form is of a sort that usually isn't the lowest at this charge.", "r²SCAN": -0.3, "LAK": -0.32, "HSE06": -0.33}, {"member": "cell 5, site 156, Zn 71 (4 O and 1 H)", "note": "Its form leaves a lasting rearrangement of the film. Its form is of a sort that usually isn't the lowest at this charge.", "r²SCAN": 0.09, "LAK": 0.09, "HSE06": 0.09}, {"member": "cell 5, site 76, Zn 67 (4 O and 1 H)", "note": "Its form is of a sort that usually isn't the lowest at this charge.", "r²SCAN": 0.02, "LAK": 0.02, "HSE06": 0.03}, {"member": "cell 6, site 120, Zn 46 (3 O and 1 H)", "note": "Its form leaves a lasting rearrangement of the film. Its form is of a sort that usually isn't the lowest at this charge.", "r²SCAN": 0.21, "LAK": 0.19, "HSE06": 0.15}, {"member": "cell 6, site 130, Zn 56 (3 O and 1 H)", "note": "Its form is of a sort that usually isn't the lowest at this charge.", "r²SCAN": -0.03, "LAK": -0.04, "HSE06": -0.07}, {"member": "cell 6, site 82, Zn 54 (3 O and 1 H)", "note": "Its form is of a sort that usually isn't the lowest at this charge.", "r²SCAN": -0.17, "HSE06": -0.2}, {"member": "cell 7, site 100, Zn 48 (3 O and 1 H)", "note": "Its form is of a sort that usually isn't the lowest at this charge.", "r²SCAN": 0.49, "LAK": 0.5}, {"member": "cell 7, site 101, Zn 49 (3 O and 1 H)", "note": "Its form leaves a lasting rearrangement of the film. Its form is of a sort that usually isn't the lowest at this charge.", "r²SCAN": 0.33, "LAK": 0.3, "HSE06": 0.29}, {"member": "cell 7, site 121, Zn 66 (3 O and 1 H)", "note": "Its form leaves a lasting rearrangement of the film. Its form is of a sort that usually isn't the lowest at this charge.", "r²SCAN": 0.74, "LAK": 0.75, "HSE06": 0.73}]}, {"quantity": "the In 3d shift of the nearest metal to an H on metal at charge −1, with the hole, in eV", "methods_and_checks": ["Plane-wave PAW DFT in VASP 6.6.1, with the potentials In_d, Ga_d_GW, Zn, O and H, at 450 eV, in a periodic amorphous cell of about 72 metal atoms, made self-consistent at the one k-point (¼, ¼, ¼). Each run begins with a rough one in PBEsol, which in a charged cell gives a BRMIX warning, as it starts from neutral atoms. Every run is a single point at a structure that r²SCAN relaxed in our DFT code, in a cell that a learned potential had quenched. A defect's structure is a minimum from a search about one site. It needn't be the lowest there, nor its charge the stable one. The cell has one defect for about 100 O, and a uniform background cancels any charge. Its O are matched to the perfect film's by the least movement, which also names any vacant site, and a distance from the defect is from the nearest of that site and its H. r²SCAN and LAK are meta-GGAs, and HSE06 is a screened hybrid. A shift is a core electron's binding energy, as XPS sees it, less its element's mean in the perfect cell. An initial-state shift has no hole, and is that of the depth of r²SCAN's 1s level, for the metals too. A shift with the hole comes from the cost in total energy of taking an electron from one atom's O 1s, In 3d, Ga 2p or Zn 2p shell and out of the cell, while the valence electrons relax, without spin, and the atoms and the other core electrons are held. That cost less the 1s level's depth is set against its mean over eight O, or two atoms of that metal, drawn at random from the perfect cell, and the difference is added to the initial-state shift. A defect's cell is aligned with the perfect one on the levels of the half of the atoms that lie furthest from the defect. The atoms described are any hydroxyl's O, the nearest metal to any H on metal and, where electrons are trapped, the nearby metal or pair of metals whose spheres gain most s electrons in r²SCAN. Beside an H, those must also match the metals that hold the electrons in our DFT code. If that leaves no O or no metal, the most changed one is added, which is that within 4 Å whose 1s level the defect moves most, up or down. An initial-state shift can have the wrong sign beside a defect: in our first 450 or so defects, r²SCAN's hole added 0.4 to 1.0 eV at a hydroxyl, and took 0.3 to 1.0 eV from a metal with trapped electrons, 0.2 ± 0.1 from a hydride's metal and 0.1 ± 0.2 from an O beside a vacancy. Beside a charged defect that was alone, with no free carriers, the shifts would be roughly 0.2 eV higher for each positive charge and lower for each negative one, which can be 100% of them, and that isn't added. The few drawn atoms leave the zero of the shifts with a hole unsure by about 0.04 eV, or 8% of a shift of 0.5 eV. In five defects' cells, a cutoff of 600 eV or four k-points moved r²SCAN's shifts by at most 0.01 eV, or 2% of their mean size. Between gases, such shifts were within about 5% of those of PySCF with all electrons, though each metal had only two or three gases. No larger cell was tried, and no second code has repeated a film. Against hydroxyls' measured O 1s shifts in eight crystalline hydroxides and oxyhydroxides, r²SCAN's were 14% (0.16 eV) off on average, mostly too small, which passes our bar of 25%. LAK's and HSE06's were 12% off. In amorphous InGaZnO₄, ZnGa₂O₄ and ZnAl₂O₄, seven separations of O 1s from a metal's line, less the same in that metal's own oxide, were 92% (0.23 eV) off in r²SCAN, which misses that bar, though the sources themselves scatter by 0.1 to 0.3 eV. The shifts of metal–metal bonds in GaSe and InSe had the right sign and were 33% too small, but are too few for a test. No shift at a vacancy or a hydride was checked."], "members": [{"member": "cell 1, site 137, In 27 (5 O and 1 H)", "note": "Its form is of a sort that usually isn't the lowest at this charge.", "r²SCAN": -0.13, "LAK": -0.11, "HSE06": -0.17}, {"member": "cell 1, site 149, In 25 (5 O and 1 H)", "note": "Its form is of a sort that usually isn't the lowest at this charge.", "r²SCAN": -0.53, "LAK": -0.54, "HSE06": -0.6}, {"member": "cell 2, site 145, In 3 (5 O and 1 H)", "note": "Its form leaves a lasting rearrangement of the film. Its form is of a sort that usually isn't the lowest at this charge.", "r²SCAN": 0.13, "LAK": 0.14, "HSE06": 0.11}, {"member": "cell 3, site 97, In 11 (5 O and 1 H)", "note": "Its form is of a sort that usually isn't the lowest at this charge.", "r²SCAN": 0.16, "LAK": 0.17, "HSE06": 0.19}, {"member": "cell 4, site 100, In 28 (4 O and 1 H)", "note": "Its form is of a sort that usually isn't the lowest at this charge.", "r²SCAN": -0.19, "HSE06": -0.19}, {"member": "cell 4, site 81, In 12 (5 O and 1 H)", "note": "Its form is of a sort that usually isn't the lowest at this charge.", "r²SCAN": -0.11, "LAK": -0.11, "HSE06": -0.11}, {"member": "cell 5, site 148, In 26 (5 O and 1 H)", "note": "Its form is of a sort that usually isn't the lowest at this charge.", "r²SCAN": -0.16, "LAK": -0.16, "HSE06": -0.17}, {"note": "Its form leaves a lasting rearrangement of the film. Its form is of a sort that usually isn't the lowest at this charge.", "r²SCAN": -0.28, "LAK": -0.28, "HSE06": -0.31}, {"member": "cell 7, site 139, In 25 (5 O and 1 H)", "note": "Its form is of a sort that usually isn't the lowest at this charge.", "r²SCAN": -0.16, "LAK": -0.18, "HSE06": -0.19}]}, {"quantity": "the Zn 2p shift of a metal with a share of the trapped electrons at charge −1 (with two electrons trapped on metals), with the hole, in eV", "methods_and_checks": ["Plane-wave PAW DFT in VASP 6.6.1, with the potentials In_d, Ga_d_GW, Zn, O and H, at 450 eV, in a periodic amorphous cell of about 72 metal atoms, made self-consistent at the one k-point (¼, ¼, ¼). Each run begins with a rough one in PBEsol, which in a charged cell gives a BRMIX warning, as it starts from neutral atoms. Every run is a single point at a structure that r²SCAN relaxed in our DFT code, in a cell that a learned potential had quenched. A defect's structure is a minimum from a search about one site. It needn't be the lowest there, nor its charge the stable one. The cell has one defect for about 100 O, and a uniform background cancels any charge. Its O are matched to the perfect film's by the least movement, which also names any vacant site, and a distance from the defect is from the nearest of that site and its H. r²SCAN and LAK are meta-GGAs, and HSE06 is a screened hybrid. A shift is a core electron's binding energy, as XPS sees it, less its element's mean in the perfect cell. An initial-state shift has no hole, and is that of the depth of r²SCAN's 1s level, for the metals too. A shift with the hole comes from the cost in total energy of taking an electron from one atom's O 1s, In 3d, Ga 2p or Zn 2p shell and out of the cell, while the valence electrons relax, without spin, and the atoms and the other core electrons are held. That cost less the 1s level's depth is set against its mean over eight O, or two atoms of that metal, drawn at random from the perfect cell, and the difference is added to the initial-state shift. A defect's cell is aligned with the perfect one on the levels of the half of the atoms that lie furthest from the defect. The atoms described are any hydroxyl's O, the nearest metal to any H on metal and, where electrons are trapped, the nearby metal or pair of metals whose spheres gain most s electrons in r²SCAN. Beside an H, those must also match the metals that hold the electrons in our DFT code. If that leaves no O or no metal, the most changed one is added, which is that within 4 Å whose 1s level the defect moves most, up or down. An initial-state shift can have the wrong sign beside a defect: in our first 450 or so defects, r²SCAN's hole added 0.4 to 1.0 eV at a hydroxyl, and took 0.3 to 1.0 eV from a metal with trapped electrons, 0.2 ± 0.1 from a hydride's metal and 0.1 ± 0.2 from an O beside a vacancy. Beside a charged defect that was alone, with no free carriers, the shifts would be roughly 0.2 eV higher for each positive charge and lower for each negative one, which can be 100% of them, and that isn't added. The few drawn atoms leave the zero of the shifts with a hole unsure by about 0.04 eV, or 8% of a shift of 0.5 eV. In five defects' cells, a cutoff of 600 eV or four k-points moved r²SCAN's shifts by at most 0.01 eV, or 2% of their mean size. Between gases, such shifts were within about 5% of those of PySCF with all electrons, though each metal had only two or three gases. No larger cell was tried, and no second code has repeated a film. Against hydroxyls' measured O 1s shifts in eight crystalline hydroxides and oxyhydroxides, r²SCAN's were 14% (0.16 eV) off on average, mostly too small, which passes our bar of 25%. LAK's and HSE06's were 12% off. In amorphous InGaZnO₄, ZnGa₂O₄ and ZnAl₂O₄, seven separations of O 1s from a metal's line, less the same in that metal's own oxide, were 92% (0.23 eV) off in r²SCAN, which misses that bar, though the sources themselves scatter by 0.1 to 0.3 eV. The shifts of metal–metal bonds in GaSe and InSe had the right sign and were 33% too small, but are too few for a test. No shift at a vacancy or a hydride was checked."], "members": [{"member": "cell 1, site 137, Zn 65 (3 O)", "note": "Its form leaves a lasting rearrangement of the film. Its form is of a sort that in HSE06 is almost never as stable as charge +1, except in Ga-rich films with no In.", "r²SCAN": 0.1, "LAK": 0.04, "HSE06": 0.07}, {"member": "cell 1, site 138, Zn 53 (3 O)", "note": "Its form is shallow in r²SCAN, and may ionise in a larger cell. Its form is of a sort that in HSE06 is almost never as stable as charge +1, except in Ga-rich films with no In. Its form relaxes to another structure in HSE06.", "r²SCAN": 0.11, "LAK": 0.06, "HSE06": 0.08}, {"note": "Its form is shallow in r²SCAN, and may ionise in a larger cell. Its form leaves a lasting rearrangement of the film. Its form is of a sort that in HSE06 is almost never as stable as charge +1, except in Ga-rich films with no In.", "r²SCAN": -0.2, "LAK": -0.28, "HSE06": -0.3}, {"note": "Its form is shallow in r²SCAN, and may ionise in a larger cell. Its form leaves a lasting rearrangement of the film. Its form is of a sort that in HSE06 is almost never as stable as charge +1, except in Ga-rich films with no In.", "r²SCAN": -0.12, "LAK": -0.19}, {"member": "cell 3, site 131, Zn 61 (3 O)", "note": "Its form is shallow in r²SCAN, and may ionise in a larger cell. Its form leaves a lasting rearrangement of the film. Its form is of a sort that in HSE06 is almost never as stable as charge +1, except in Ga-rich films with no In.", "r²SCAN": 0.06, "LAK": -0.03, "HSE06": 0.02}, {"member": "cell 3, site 131, Zn 62 (3 O)", "note": "Its form is shallow in r²SCAN, and may ionise in a larger cell. Its form leaves a lasting rearrangement of the film. Its form is of a sort that in HSE06 is almost never as stable as charge +1, except in Ga-rich films with no In.", "r²SCAN": 0.35, "LAK": 0.31, "HSE06": 0.33}, {"member": "cell 3, site 79, Zn 53 (3 O)", "note": "Its form is shallow in r²SCAN, and may ionise in a larger cell. Its form lies over another that a wider search found at its site. Its form is of a sort that in HSE06 is almost never as stable as charge +1, except in Ga-rich films with no In.", "r²SCAN": -0.53, "LAK": -0.64, "HSE06": -0.59}, {"member": "cell 4, site 115, Zn 69 (3 O)", "note": "Its form is shallow in r²SCAN, and may ionise in a larger cell. Its form leaves a lasting rearrangement of the film. Its form is of a sort that in HSE06 is almost never as stable as charge +1, except in Ga-rich films with no In. Its form relaxes to another structure in HSE06.", "r²SCAN": -0.31, "LAK": -0.42, "HSE06": -0.38}, {"member": "cell 4, site 81, Zn 45 (3 O)", "note": "Its form is shallow in r²SCAN, and may ionise in a larger cell. Its form is of a sort that in HSE06 is almost never as stable as charge +1, except in Ga-rich films with no In.", "r²SCAN": -0.28, "LAK": -0.35, "HSE06": -0.33}, {"member": "cell 6, site 130, Zn 39 (3 O)", "note": "Its form is shallow in r²SCAN, and may ionise in a larger cell. Its form is of a sort that in HSE06 is almost never as stable as charge +1, except in Ga-rich films with no In.", "r²SCAN": -0.21, "LAK": -0.31, "HSE06": -0.3}, {"member": "cell 7, site 100, Zn 47 (3 O)", "note": "Its form is shallow in r²SCAN, and may ionise in a larger cell. Its form leaves a lasting rearrangement of the film. Its form is of a sort that in HSE06 is almost never as stable as charge +1, except in Ga-rich films with no In.", "r²SCAN": -0.03, "LAK": -0.11, "HSE06": -0.1}, {"member": "cell 7, site 101, Zn 49 (3 O)", "note": "Its form is shallow in r²SCAN, and may ionise in a larger cell. Its form leaves a lasting rearrangement of the film. Its form is of a sort that in HSE06 is almost never as stable as charge +1, except in Ga-rich films with no In.", "r²SCAN": -0.24, "LAK": -0.35, "HSE06": -0.43}]}, {"quantity": "the In 3d shift of the most changed metal within 4 Å at charge +1, with the hole, in eV", "methods_and_checks": ["Plane-wave PAW DFT in VASP 6.6.1, with the potentials In_d, Ga_d_GW, Zn, O and H, at 450 eV, in a periodic amorphous cell of about 72 metal atoms, made self-consistent at the one k-point (¼, ¼, ¼). Each run begins with a rough one in PBEsol, which in a charged cell gives a BRMIX warning, as it starts from neutral atoms. Every run is a single point at a structure that r²SCAN relaxed in our DFT code, in a cell that a learned potential had quenched. A defect's structure is a minimum from a search about one site. It needn't be the lowest there, nor its charge the stable one. The cell has one defect for about 100 O, and a uniform background cancels any charge. Its O are matched to the perfect film's by the least movement, which also names any vacant site, and a distance from the defect is from the nearest of that site and its H. r²SCAN and LAK are meta-GGAs, and HSE06 is a screened hybrid. A shift is a core electron's binding energy, as XPS sees it, less its element's mean in the perfect cell. An initial-state shift has no hole, and is that of the depth of r²SCAN's 1s level, for the metals too. A shift with the hole comes from the cost in total energy of taking an electron from one atom's O 1s, In 3d, Ga 2p or Zn 2p shell and out of the cell, while the valence electrons relax, without spin, and the atoms and the other core electrons are held. That cost less the 1s level's depth is set against its mean over eight O, or two atoms of that metal, drawn at random from the perfect cell, and the difference is added to the initial-state shift. A defect's cell is aligned with the perfect one on the levels of the half of the atoms that lie furthest from the defect. The atoms described are any hydroxyl's O, the nearest metal to any H on metal and, where electrons are trapped, the nearby metal or pair of metals whose spheres gain most s electrons in r²SCAN. Beside an H, those must also match the metals that hold the electrons in our DFT code. If that leaves no O or no metal, the most changed one is added, which is that within 4 Å whose 1s level the defect moves most, up or down. An initial-state shift can have the wrong sign beside a defect: in our first 450 or so defects, r²SCAN's hole added 0.4 to 1.0 eV at a hydroxyl, and took 0.3 to 1.0 eV from a metal with trapped electrons, 0.2 ± 0.1 from a hydride's metal and 0.1 ± 0.2 from an O beside a vacancy. Beside a charged defect that was alone, with no free carriers, the shifts would be roughly 0.2 eV higher for each positive charge and lower for each negative one, which can be 100% of them, and that isn't added. The few drawn atoms leave the zero of the shifts with a hole unsure by about 0.04 eV, or 8% of a shift of 0.5 eV. In five defects' cells, a cutoff of 600 eV or four k-points moved r²SCAN's shifts by at most 0.01 eV, or 2% of their mean size. Between gases, such shifts were within about 5% of those of PySCF with all electrons, though each metal had only two or three gases. No larger cell was tried, and no second code has repeated a film. Against hydroxyls' measured O 1s shifts in eight crystalline hydroxides and oxyhydroxides, r²SCAN's were 14% (0.16 eV) off on average, mostly too small, which passes our bar of 25%. LAK's and HSE06's were 12% off. In amorphous InGaZnO₄, ZnGa₂O₄ and ZnAl₂O₄, seven separations of O 1s from a metal's line, less the same in that metal's own oxide, were 92% (0.23 eV) off in r²SCAN, which misses that bar, though the sources themselves scatter by 0.1 to 0.3 eV. The shifts of metal–metal bonds in GaSe and InSe had the right sign and were 33% too small, but are too few for a test. No shift at a vacancy or a hydride was checked."], "members": [{"member": "cell 1, site 149, In 10 (5 O)", "r²SCAN": 0.17, "LAK": 0.18, "HSE06": 0.19}, {"r²SCAN": 0.94, "LAK": 0.97, "HSE06": 1.0}, {"member": "cell 2, site 145, In 23 (5 O)", "note": "Its form leaves a lasting rearrangement of the film. Its form lies over another that a wider search found at its site.", "r²SCAN": 0.26, "LAK": 0.26, "HSE06": 0.29}, {"member": "cell 3, site 73, In 22 (5 O)", "note": "Its form leaves a lasting rearrangement of the film.", "r²SCAN": 0.53, "LAK": 0.57, "HSE06": 0.58}, {"member": "cell 3, site 79, In 8 (6 O)", "r²SCAN": 0.38, "LAK": 0.43, "HSE06": 0.42}, {"member": "cell 4, site 115, In 0 (5 O)", "r²SCAN": 0.12, "LAK": 0.11, "HSE06": 0.15}, {"member": "cell 4, site 151, In 2 (4 O)", "r²SCAN": 0.8, "LAK": 0.8, "HSE06": 0.91}, {"member": "cell 4, site 81, In 14 (5 O)", "r²SCAN": 0.08, "LAK": 0.08, "HSE06": 0.1}, {"member": "cell 5, site 123, In 28 (5 O)", "r²SCAN": 0.31, "LAK": 0.32, "HSE06": 0.36}, {"member": "cell 5, site 148, In 19 (4 O)", "note": "Its form lies over another that a wider search found at its site.", "LAK": 0.44, "HSE06": 0.53}, {"member": "cell 6, site 120, In 12 (5 O)", "r²SCAN": 0.51, "LAK": 0.54, "HSE06": 0.53}, {"note": "Its form leaves a lasting rearrangement of the film.", "r²SCAN": -0.06, "LAK": -0.06, "HSE06": -0.07}, {"member": "cell 7, site 139, In 13 (6 O)", "note": "Its form lies over another that a wider search found at its site.", "r²SCAN": 0.3, "LAK": 0.31, "HSE06": 0.31}]}]}